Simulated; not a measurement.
{"material": "Te in Ru at 400 K", "family": "solutes at the grain boundaries of liners, plugs and other chip metals", "design": {"metal": "Ru", "solute": "Te", "kelvin": 400}, "subject": "A solute's segregation to high-angle grain boundaries of a metal", "method": "The DFT code: r²SCAN with PAW at 420 eV and Gaussian smearing of 0.2 eV, extrapolated to none, with spin where the host is Co, and a starting spin on solutes that may keep one. One solute lies in a crystal of 96 to 128 atoms, or at one of three high-angle boundaries in a periodic bicrystal of 80 to 112. The learned potential PET-OMat (or PET-MAD, for Ti, and for O and F in Co, Mo and W) picks up to four sites at each, and DFT relaxes them. The boundaries' widths, the harmonic vibrations and the thermal expansion come from such a potential. White and Coghlan's isotherm combines the sites. Each energy is corrected, from DFT's stress, for the strain that the cell would release if the grain could swell or the boundary widen. The boundary's stiffness is the potential's.", "check_against_measurements": {"summary": "No usable free energy of one solute was found measured in any of these metals, so the checks are on others. On fourteen pairs in Cu, Ni, Al, Pt and Nb, the change between two solutes was 0.28 eV off, against 0.46 for predicting no change, and on ten in Fe it was 0.55 against 0.35, mostly since P and S were 1.1 and 0.7 eV too strong, with nearly every large change in the right direction. The measured values were about 0.6 of ours, so the error grows with the strength. Four pairs in hcp metals were checked, which is too few for a verdict. Ca and Y in Mg (−0.37 and −0.25 eV) were near the −0.32 and −0.27 that we derived from single boundaries' profiles (Mouhib 2024, whose own value from the peak is about −0.16, and Robson 2016). Co and Cr in Zr were too strong by 1.2 and 0.5 eV, against tracer diffusion's −0.07 and 0 (Corvalán Moya 2007), and the cause is unchecked. In an as-grown Ru film, which needn't be at equilibrium, one impurity that segregates in our calculation wasn't enriched at the boundaries (Wang and co-workers). Nothing checks the deepest site or the added volume, and the clean boundaries' energies, which the reports print, failed a check against hot metals, by threefold in W and Mo.", "properties": {"free energy of segregation to the boundaries": {"bar": "unchecked", "least_change_taken_as_resolved": "0.7 eV"}}, "failed": {"a clean boundary's energy": "an error in a change of 0.60 in the logarithm, against a bar of 0.30 and 0.50 for predicting no change"}}, "limits": "Three ordered boundaries stand for a polycrystal's. The sites fill independently, so solutes neither attract nor repel one another, beyond their own images 5 to 10 Å away. Whether the solute would dissolve or precipitate isn't tested. A site is set aside if the boundary rebuilds around it and stays so without the solute. In the small cell one grain can slide about 1 Å towards a solute. Such sites are kept, and their number is rough. A solute with no preference comes out near −0.05 eV, since the sites that are counted can make several monolayers. The boundaries in Ti, hcp Co and Au include twins or other boundaries of low energy, since some that are more general rebuild in the potential. r²SCAN in the DFT code gives hcp Co a fault of −75 mJ/m², against a measured 27 (Korner 1983), and magnetises Pd, which is held nonmagnetic here. The causes are unchecked. A solute with spin starts from one state in each cell, and no lower one is sought. In test cells of non-magnetic metals, of which only Cu's had a grain boundary, other starts lowered none by more than 0.13 eV, except Co in Au (0.7 eV). At the twist boundaries of Ti and hcp Co, the k-mesh lacks some of the cell's symmetry along its long axis, which the DFT code may warn of. The effect wasn't measured.", "values": [{"property": "volume that one dissolved atom adds", "value": 6.179, "unit": "Å³"}, {"property": "free energy of segregation to the boundaries", "value": -0.981, "unit": "eV"}, {"property": "segregation energy at the deepest site that was calculated", "value": -1.306, "unit": "eV"}], "free_energy_of_segregation_eV_by_kelvin": {"400": -0.981, "500": -0.976, "600": -0.971, "700": -0.966, "800": -0.963, "900": -0.96}, "report": "Ru is hcp here, with a = 2.704 Å, c = 4.262 Å and a bulk modulus of 339 GPa.\nIn the grain, Te (in place of one Ru, 12 neighbours at 2.71–2.77 Å and the next at 3.79) changes the volume by +6.18 Å³, or +46% of one Ru atom's. The learned potential PET-OMat relaxed that cell, and r²SCAN relaxed it further.\nThe energy to move one Te from the grain to each site, without vibrations, so that a negative one attracts it. The learned potential PET-OMat picked and first relaxed these sites, and r²SCAN in the DFT code relaxed them further wherever its forces asked for that. A site's number names a place in that clean boundary, and is the same for every solute in this metal. Its count can take in other sites that are nearly alike.\n  Σ7(21-30) tilt, clean 1.90 J/m² at 0 K:\n    -1.31 eV, counted as 6.6 sites/nm² (in place of one Ru, 0.1 Å from site 2, 10 neighbours at 2.60–2.91 Å and the next at 3.60)\n    -0.99 eV, counted as 6.6 sites/nm² (in place of one Ru, 0.2 Å from site 3, 9 neighbours at 2.49–2.82 Å and the next at 3.27)\n    -0.70 eV, counted as 6.6 sites/nm² (in place of one Ru, 0.1 Å from site 1, 10 neighbours at 2.52–2.75 Å and the next at 3.57)\n  (11-22) twin, clean 0.77 J/m² at 0 K:\n    -0.52 eV, counted as 8.5 sites/nm² (in place of one Ru, 0.1 Å from site 3, with like sites only 2.65 Å apart, 12 neighbours at 2.65–2.86 Å and the next at 3.72)\n    -0.49 eV, counted as 16.9 sites/nm² (in place of one Ru, 0.0 Å from site 1, with like sites only 2.50 Å apart, 11 neighbours at 2.57–2.86 Å and the next at 3.61)\n    -0.06 eV, counted as 16.9 sites/nm² (in place of one Ru, 0.0 Å from site 2, with like sites only 2.65 Å apart, 12 neighbours at 2.68–2.81 Å and the next at 3.73)\n  Σ7(0001) twist, clean 1.19 J/m² at 0 K:\n    -1.02 eV, counted as 4.5 sites/nm² (in place of one Ru, with the grains slid, 10 neighbours at 2.54–2.83 Å and the next at 3.49)\nTo the three boundaries together, at 400 K and a quarter of a monolayer, the free energy of segregation is -0.98 eV. It would be -0.97 without the vibrations and thermal expansion, which are the learned potential's, on the structures that it relaxed.", "cells": [{"cell": "clean grain", "k_mesh": [5, 5, 5], "energy_eV": -565507.420461315, "stress_GPa": [[-0.1759, 0.0, -0.0], [0.0, -0.1759, -0.0], [-0.0, -0.0, -0.1115]], "total_site_moment_bohr_magnetons": 0.0, "start_made_by": "the ideal lattice", "start_angstrom": {"symbols": ["Ru", "Ru", "Ru", "Ru", "Ru", "Ru", "Ru", "Ru", "Ru", "Ru", "Ru", "Ru", "Ru", "Ru", "Ru", "Ru", "Ru", "Ru", "Ru", "Ru", "Ru", "Ru", "Ru", "Ru", "Ru", "Ru", "Ru", "Ru", "Ru", "Ru", "Ru", "Ru", "Ru", "Ru", "Ru", "Ru", "Ru", "Ru", "Ru", "Ru", "Ru", "Ru", "Ru", "Ru", "Ru", "Ru", "Ru", "Ru", "Ru", "Ru", "Ru", "Ru", "Ru", "Ru", "Ru", "Ru", "Ru", "Ru", "Ru", "Ru", "Ru", "Ru", "Ru", "Ru", "Ru", "Ru", "Ru", "Ru", "Ru", "Ru", "Ru", "Ru", "Ru", "Ru", "Ru", "Ru", "Ru", "Ru", "Ru", "Ru", "Ru", "Ru", "Ru", "Ru", "Ru", "Ru", "Ru", "Ru", "Ru", "Ru", "Ru", "Ru", "Ru", "Ru", "Ru", "Ru"], "cell": [[10.8148, 0.0, 0.0], [-5.4074, 9.365892, 0.0], [0.0, 0.0, 12.7848]], "positions": [[0.0, 0.0, 0.0], [0.0, 1.560982, 2.1308], [0.0, 0.0, 4.2616], [0.0, 1.560982, 6.3924], [0.0, 0.0, 8.5232], [0.0, 1.560982, 10.654], [-1.35185, 2.341473, 0.0], [-1.35185, 3.902455, 2.1308], [-1.35185, 2.341473, 4.2616], [-1.35185, 3.902455, 6.3924], [-1.35185, 2.341473, 8.5232], [-1.35185, 3.902455, 10.654], [-2.7037, 4.682946, 0.0], [-2.7037, 6.243928, 2.1308], [-2.7037, 4.682946, 4.2616], [-2.7037, 6.243928, 6.3924], [-2.7037, 4.682946, 8.5232], [-2.7037, 6.243928, 10.654], [-4.05555, 7.024419, 0.0], [-4.05555, 8.585401, 2.1308], [-4.05555, 7.024419, 4.2616], [-4.05555, 8.585401, 6.3924], [-4.05555, 7.024419, 8.5232], [-4.05555, 8.585401, 10.654], [2.7037, 0.0, 0.0], [2.7037, 1.560982, 2.1308], [2.7037, 0.0, 4.2616], [2.7037, 1.560982, 6.3924], [2.7037, 0.0, 8.5232], [2.7037, 1.560982, 10.654], [1.35185, 2.341473, 0.0], [1.35185, 3.902455, 2.1308], [1.35185, 2.341473, 4.2616], [1.35185, 3.902455, 6.3924], [1.35185, 2.341473, 8.5232], [1.35185, 3.902455, 10.654], [0.0, 4.682946, 0.0], [0.0, 6.243928, 2.1308], [0.0, 4.682946, 4.2616], [0.0, 6.243928, 6.3924], [0.0, 4.682946, 8.5232], [0.0, 6.243928, 10.654], [-1.35185, 7.024419, 0.0], [-1.35185, 8.585401, 2.1308], [-1.35185, 7.024419, 4.2616], [-1.35185, 8.585401, 6.3924], [-1.35185, 7.024419, 8.5232], [-1.35185, 8.585401, 10.654], [5.4074, 0.0, 0.0], [5.4074, 1.560982, 2.1308], [5.4074, 0.0, 4.2616], [5.4074, 1.560982, 6.3924], [5.4074, 0.0, 8.5232], [5.4074, 1.560982, 10.654], [4.05555, 2.341473, 0.0], [4.05555, 3.902455, 2.1308], [4.05555, 2.341473, 4.2616], [4.05555, 3.902455, 6.3924], [4.05555, 2.341473, 8.5232], [4.05555, 3.902455, 10.654], [2.7037, 4.682946, 0.0], [2.7037, 6.243928, 2.1308], [2.7037, 4.682946, 4.2616], [2.7037, 6.243928, 6.3924], [2.7037, 4.682946, 8.5232], [2.7037, 6.243928, 10.654], [1.35185, 7.024419, 0.0], [1.35185, 8.585401, 2.1308], [1.35185, 7.024419, 4.2616], [1.35185, 8.585401, 6.3924], [1.35185, 7.024419, 8.5232], [1.35185, 8.585401, 10.654], [8.1111, 0.0, 0.0], [8.1111, 1.560982, 2.1308], [8.1111, 0.0, 4.2616], [8.1111, 1.560982, 6.3924], [8.1111, 0.0, 8.5232], [8.1111, 1.560982, 10.654], [6.75925, 2.341473, 0.0], [6.75925, 3.902455, 2.1308], [6.75925, 2.341473, 4.2616], [6.75925, 3.902455, 6.3924], [6.75925, 2.341473, 8.5232], [6.75925, 3.902455, 10.654], [5.4074, 4.682946, 0.0], [5.4074, 6.243928, 2.1308], [5.4074, 4.682946, 4.2616], [5.4074, 6.243928, 6.3924], [5.4074, 4.682946, 8.5232], [5.4074, 6.243928, 10.654], [4.05555, 7.024419, 0.0], [4.05555, 8.585401, 2.1308], [4.05555, 7.024419, 4.2616], [4.05555, 8.585401, 6.3924], [4.05555, 7.024419, 8.5232], [4.05555, 8.585401, 10.654]]}, "relaxed_by_dft_angstrom": {"symbols": ["Ru", "Ru", "Ru", "Ru", "Ru", "Ru", "Ru", "Ru", "Ru", "Ru", "Ru", "Ru", "Ru", "Ru", "Ru", "Ru", "Ru", "Ru", "Ru", "Ru", "Ru", "Ru", "Ru", "Ru", "Ru", "Ru", "Ru", "Ru", "Ru", "Ru", "Ru", "Ru", "Ru", "Ru", "Ru", "Ru", "Ru", "Ru", "Ru", "Ru", "Ru", "Ru", "Ru", "Ru", "Ru", "Ru", "Ru", "Ru", "Ru", "Ru", "Ru", "Ru", "Ru", "Ru", "Ru", "Ru", "Ru", "Ru", "Ru", "Ru", "Ru", "Ru", "Ru", "Ru", "Ru", "Ru", "Ru", "Ru", "Ru", "Ru", "Ru", "Ru", "Ru", "Ru", "Ru", "Ru", "Ru", "Ru", "Ru", "Ru", "Ru", "Ru", "Ru", "Ru", "Ru", "Ru", "Ru", "Ru", "Ru", "Ru", "Ru", "Ru", "Ru", "Ru", "Ru", "Ru"], "cell": [[10.8148, 0.0, 0.0], [-5.4074, 9.365892, 0.0], [0.0, 0.0, 12.7848]], "positions": [[-0.0, -0.0, -0.0], [0.0, 1.560982, 2.1308], [-0.0, -0.0, 4.2616], [0.0, 1.560982, 6.3924], [-0.0, -0.0, 8.5232], [0.0, 1.560982, 10.654], [-1.35185, 2.341473, -0.0], [-1.35185, 3.902455, 2.1308], [-1.35185, 2.341473, 4.2616], [-1.35185, 3.902455, 6.3924], [-1.35185, 2.341473, 8.5232], [-1.35185, 3.902455, 10.654], [-2.7037, 4.682946, -0.0], [-2.7037, 6.243928, 2.1308], [-2.7037, 4.682946, 4.2616], [-2.7037, 6.243928, 6.3924], [-2.7037, 4.682946, 8.5232], [-2.7037, 6.243928, 10.654], [-4.05555, 7.024419, -0.0], [-4.05555, 8.585401, 2.1308], [-4.05555, 7.024419, 4.2616], [-4.05555, 8.585401, 6.3924], [-4.05555, 7.024419, 8.5232], [-4.05555, 8.585401, 10.654], [2.7037, -0.0, -0.0], [2.7037, 1.560982, 2.1308], [2.7037, -0.0, 4.2616], [2.7037, 1.560982, 6.3924], [2.7037, -0.0, 8.5232], [2.7037, 1.560982, 10.654], [1.35185, 2.341473, -0.0], [1.35185, 3.902455, 2.1308], [1.35185, 2.341473, 4.2616], [1.35185, 3.902455, 6.3924], [1.35185, 2.341473, 8.5232], [1.35185, 3.902455, 10.654], [-0.0, 4.682946, -0.0], [0.0, 6.243928, 2.1308], [-0.0, 4.682946, 4.2616], [0.0, 6.243928, 6.3924], [-0.0, 4.682946, 8.5232], [0.0, 6.243928, 10.654], [-1.35185, 7.024419, -0.0], [-1.35185, 8.585401, 2.1308], [-1.35185, 7.024419, 4.2616], [-1.35185, 8.585401, 6.3924], [-1.35185, 7.024419, 8.5232], [-1.35185, 8.585401, 10.654], [5.4074, -0.0, -0.0], [5.4074, 1.560982, 2.1308], [5.4074, -0.0, 4.2616], [5.4074, 1.560982, 6.3924], [5.4074, -0.0, 8.5232], [5.4074, 1.560982, 10.654], [4.05555, 2.341473, -0.0], [4.05555, 3.902455, 2.1308], [4.05555, 2.341473, 4.2616], [4.05555, 3.902455, 6.3924], [4.05555, 2.341473, 8.5232], [4.05555, 3.902455, 10.654], [2.7037, 4.682946, -0.0], [2.7037, 6.243928, 2.1308], [2.7037, 4.682946, 4.2616], [2.7037, 6.243928, 6.3924], [2.7037, 4.682946, 8.5232], [2.7037, 6.243928, 10.654], [1.35185, 7.024419, -0.0], [1.35185, 8.585401, 2.1308], [1.35185, 7.024419, 4.2616], [1.35185, 8.585401, 6.3924], [1.35185, 7.024419, 8.5232], [1.35185, 8.585401, 10.654], [8.1111, -0.0, -0.0], [8.1111, 1.560982, 2.1308], [8.1111, -0.0, 4.2616], [8.1111, 1.560982, 6.3924], [8.1111, -0.0, 8.5232], [8.1111, 1.560982, 10.654], [6.75925, 2.341473, -0.0], [6.75925, 3.902455, 2.1308], [6.75925, 2.341473, 4.2616], [6.75925, 3.902455, 6.3924], [6.75925, 2.341473, 8.5232], [6.75925, 3.902455, 10.654], [5.4074, 4.682946, -0.0], [5.4074, 6.243928, 2.1308], [5.4074, 4.682946, 4.2616], [5.4074, 6.243928, 6.3924], [5.4074, 4.682946, 8.5232], [5.4074, 6.243928, 10.654], [4.05555, 7.024419, -0.0], [4.05555, 8.585401, 2.1308], [4.05555, 7.024419, 4.2616], [4.05555, 8.585401, 6.3924], [4.05555, 7.024419, 8.5232], [4.05555, 8.585401, 10.654]]}}, {"cell": "grain with one Te", "site": "in place of one Ru, 12 neighbours at 2.71–2.77 Å and the next at 3.79", "energy_from_the_grain_eV": 0.0, "k_mesh": [5, 5, 5], "energy_eV": -566609.8964936142, "stress_GPa": [[-1.6159, -0.0, -0.0], [-0.0, -1.6159, -0.0], [-0.0, -0.0, -2.0827]], "total_site_moment_bohr_magnetons": 0.0, "start_made_by": "relaxation in the learned potential PET-OMat", "start_angstrom": {"symbols": ["Te", "Ru", "Ru", "Ru", "Ru", "Ru", "Ru", "Ru", "Ru", "Ru", "Ru", "Ru", "Ru", "Ru", "Ru", "Ru", "Ru", "Ru", "Ru", "Ru", "Ru", "Ru", "Ru", "Ru", "Ru", "Ru", "Ru", "Ru", "Ru", "Ru", "Ru", "Ru", "Ru", "Ru", "Ru", "Ru", "Ru", "Ru", "Ru", "Ru", "Ru", "Ru", "Ru", "Ru", "Ru", "Ru", "Ru", "Ru", "Ru", "Ru", "Ru", "Ru", "Ru", "Ru", "Ru", "Ru", "Ru", "Ru", "Ru", "Ru", "Ru", "Ru", "Ru", "Ru", "Ru", "Ru", "Ru", "Ru", "Ru", "Ru", "Ru", "Ru", "Ru", "Ru", "Ru", "Ru", "Ru", "Ru", "Ru", "Ru", "Ru", "Ru", "Ru", "Ru", "Ru", "Ru", "Ru", "Ru", "Ru", "Ru", "Ru", "Ru", "Ru", "Ru", "Ru", "Ru"], "cell": [[10.8148, 0.0, 0.0], [-5.4074, 9.365892, 0.0], [0.0, 0.0, 12.7848]], "positions": [[0.000944, 0.003896, 0.004883], [0.000944, 1.600455, 2.190691], [0.000944, 0.003896, 4.263176], [0.000944, 1.562412, 6.397283], [0.000944, 0.003896, 8.53139], [0.000944, 1.600455, 10.603875], [-1.392661, 2.397645, 0.004883], [-1.352374, 3.910602, 2.14815], [-1.358308, 2.350015, 4.280119], [-1.351374, 3.909857, 6.397283], [-1.358308, 2.350015, 8.514447], [-1.352374, 3.910602, 10.646416], [-2.694449, 4.691638, 0.004883], [-2.699809, 6.244427, 2.14815], [-2.702922, 4.686747, 4.269856], [-2.699954, 6.245666, 6.397283], [-2.702922, 4.686747, 8.52471], [-2.699809, 6.244427, 10.646416], [-4.030212, 6.966016, 0.004883], [-4.023796, 8.571509, 2.190691], [-4.054284, 7.019582, 4.280119], [-4.056742, 8.590531, 6.397283], [-4.054284, 7.019582, 8.514447], [-4.023796, 8.571509, 10.603875], [2.770794, 0.01392, 0.004883], [2.705352, 1.565287, 2.142563], [2.712368, 0.007984, 4.280119], [2.706305, 1.565837, 6.397283], [2.712368, 0.007984, 8.514447], [2.705352, 1.565287, 10.652003], [1.39455, 2.397645, 0.004883], [1.354263, 3.910602, 2.14815], [1.360196, 2.350015, 4.280119], [1.353263, 3.909857, 6.397283], [1.360196, 2.350015, 8.514447], [1.354263, 3.910602, 10.646416], [0.000944, 4.68159, 0.004883], [0.000944, 6.247824, 2.134812], [0.000944, 4.690718, 4.269536], [0.000944, 6.247824, 6.397283], [0.000944, 4.690718, 8.52503], [0.000944, 6.247824, 10.659754], [-1.355454, 7.030941, 0.004883], [-1.34649, 8.588444, 2.14815], [-1.347549, 7.026377, 4.269536], [-1.347636, 8.58795, 6.397283], [-1.347549, 7.026377, 8.52503], [-1.34649, 8.588444, 10.646416], [5.408344, -0.005696, 0.004883], [5.408344, 1.566208, 2.139902], [5.408344, 0.004088, 4.269856], [5.408344, 1.566899, 6.397283], [5.408344, 0.004088, 8.52471], [5.408344, 1.566208, 10.654664], [4.056851, 2.345576, 0.004883], [4.057646, 3.905687, 2.139902], [4.055653, 2.344883, 4.267899], [4.058244, 3.905341, 6.397283], [4.055653, 2.344883, 8.526667], [4.057646, 3.905687, 10.654664], [2.696337, 4.691638, 0.004883], [2.701697, 6.244427, 2.14815], [2.70481, 4.686747, 4.269856], [2.701843, 6.245666, 6.397283], [2.70481, 4.686747, 8.52471], [2.701697, 6.244427, 10.646416], [1.357343, 7.030941, 0.004883], [1.348379, 8.588444, 2.14815], [1.349437, 7.026377, 4.269536], [1.349524, 8.58795, 6.397283], [1.349437, 7.026377, 8.52503], [1.348379, 8.588444, 10.646416], [8.045894, 0.01392, 0.004883], [8.111336, 1.565287, 2.142563], [8.10432, 0.007984, 4.280119], [8.110384, 1.565837, 6.397283], [8.10432, 0.007984, 8.514447], [8.111336, 1.565287, 10.652003], [6.759837, 2.345576, 0.004883], [6.759043, 3.905687, 2.139902], [6.761036, 2.344883, 4.267899], [6.758444, 3.905341, 6.397283], [6.761036, 2.344883, 8.526667], [6.759043, 3.905687, 10.654664], [5.408344, 4.68643, 0.004883], [5.408344, 6.247007, 2.142563], [5.408344, 4.687814, 4.267899], [5.408344, 6.245907, 6.397283], [5.408344, 4.687814, 8.526667], [5.408344, 6.247007, 10.652003], [4.0321, 6.966016, 0.004883], [4.025684, 8.571509, 2.190691], [4.056172, 7.019582, 4.280119], [4.058631, 8.590531, 6.397283], [4.056172, 7.019582, 8.514447], [4.025684, 8.571509, 10.603875]]}, "relaxed_by_dft_angstrom": {"symbols": ["Te", "Ru", "Ru", "Ru", "Ru", "Ru", "Ru", "Ru", "Ru", "Ru", "Ru", "Ru", "Ru", "Ru", "Ru", "Ru", "Ru", "Ru", "Ru", "Ru", "Ru", "Ru", "Ru", "Ru", "Ru", "Ru", "Ru", "Ru", "Ru", "Ru", "Ru", "Ru", "Ru", "Ru", "Ru", "Ru", "Ru", "Ru", "Ru", "Ru", "Ru", "Ru", "Ru", "Ru", "Ru", "Ru", "Ru", "Ru", "Ru", "Ru", "Ru", "Ru", "Ru", "Ru", "Ru", "Ru", "Ru", "Ru", "Ru", "Ru", "Ru", "Ru", "Ru", "Ru", "Ru", "Ru", "Ru", "Ru", "Ru", "Ru", "Ru", "Ru", "Ru", "Ru", "Ru", "Ru", "Ru", "Ru", "Ru", "Ru", "Ru", "Ru", "Ru", "Ru", "Ru", "Ru", "Ru", "Ru", "Ru", "Ru", "Ru", "Ru", "Ru", "Ru", "Ru", "Ru"], "cell": [[10.8148, 0.0, 0.0], [-5.4074, 9.365892, 0.0], [0.0, 0.0, 12.7848]], "positions": [[0.000944, 0.003896, 0.004883], [0.000944, 1.600506, 2.191459], [0.000944, 0.003896, 4.267897], [0.000944, 1.566186, 6.397283], [0.000944, 0.003896, 8.526669], [0.000944, 1.600506, 10.603107], [-1.395288, 2.394231, 0.004883], [-1.353921, 3.90807, 2.146455], [-1.360853, 2.351823, 4.279631], [-1.352454, 3.910663, 6.397283], [-1.360853, 2.351823, 8.514935], [-1.353921, 3.90807, 10.648111], [-2.696762, 4.690303, 0.004883], [-2.702775, 6.244354, 2.146455], [-2.703046, 4.686675, 4.27194], [-2.699796, 6.244327, 6.397283], [-2.703046, 4.686675, 8.522626], [-2.702775, 6.244354, 10.648111], [-4.034482, 6.965448, 0.004883], [-4.023751, 8.571484, 2.191459], [-4.053991, 7.016474, 4.279631], [-4.053473, 8.588644, 6.397283], [-4.053991, 7.016474, 8.514935], [-4.023751, 8.571484, 10.603107], [2.769151, 0.017902, 0.004883], [2.707986, 1.566808, 2.144722], [2.715207, 0.009284, 4.279631], [2.705054, 1.565115, 6.397283], [2.715207, 0.009284, 8.514935], [2.707986, 1.566808, 10.649844], [1.397177, 2.394231, 0.004883], [1.355809, 3.90807, 2.146455], [1.362741, 2.351823, 4.279631], [1.354343, 3.910663, 6.397283], [1.362741, 2.351823, 8.514935], [1.355809, 3.90807, 10.648111], [0.000944, 4.678847, 0.004883], [0.000944, 6.247824, 2.13518], [0.000944, 4.689144, 4.265929], [0.000944, 6.247824, 6.397283], [0.000944, 4.689144, 8.528637], [0.000944, 6.247824, 10.659386], [-1.35783, 7.032313, 0.004883], [-1.347909, 8.591049, 2.146455], [-1.348912, 7.027164, 4.265929], [-1.346397, 8.588482, 6.397283], [-1.348912, 7.027164, 8.528637], [-1.347909, 8.591049, 10.648111], [5.408344, -0.003025, 0.004883], [5.408344, 1.565231, 2.13945], [5.408344, 0.004231, 4.27194], [5.408344, 1.567409, 6.397283], [5.408344, 0.004231, 8.522626], [5.408344, 1.565231, 10.655116], [4.05333, 2.343542, 0.004883], [4.0568, 3.906175, 2.13945], [4.054392, 2.344155, 4.266343], [4.058686, 3.905086, 6.397283], [4.054392, 2.344155, 8.528223], [4.0568, 3.906175, 10.655116], [2.69865, 4.690303, 0.004883], [2.704663, 6.244354, 2.146455], [2.704934, 4.686675, 4.27194], [2.701684, 6.244327, 6.397283], [2.704934, 4.686675, 8.522626], [2.704663, 6.244354, 10.648111], [1.359719, 7.032313, 0.004883], [1.349798, 8.591049, 2.146455], [1.350801, 7.027164, 4.265929], [1.348286, 8.588482, 6.397283], [1.350801, 7.027164, 8.528637], [1.349798, 8.591049, 10.648111], [8.047537, 0.017902, 0.004883], [8.108702, 1.566808, 2.144722], [8.101482, 0.009284, 4.279631], [8.111634, 1.565115, 6.397283], [8.101482, 0.009284, 8.514935], [8.108702, 1.566808, 10.649844], [6.763359, 2.343542, 0.004883], [6.759889, 3.906175, 2.13945], [6.762297, 2.344155, 4.266343], [6.758002, 3.905086, 6.397283], [6.762297, 2.344155, 8.528223], [6.759889, 3.906175, 10.655116], [5.408344, 4.690496, 0.004883], [5.408344, 6.243965, 2.144722], [5.408344, 4.68927, 4.266343], [5.408344, 6.247351, 6.397283], [5.408344, 4.68927, 8.528223], [5.408344, 6.243965, 10.649844], [4.03637, 6.965448, 0.004883], [4.02564, 8.571484, 2.191459], [4.055879, 7.016474, 4.279631], [4.055362, 8.588644, 6.397283], [4.055879, 7.016474, 8.514935], [4.02564, 8.571484, 10.603107]]}}, {"cell": "clean Σ7(21-30) tilt boundary", "k_mesh": [4, 5, 2], "energy_eV": -518367.3519199305, "stress_GPa": [[-1.9468, 0.0, -0.1943], [0.0, -1.3993, 0.0], [-0.1943, 0.0, 0.2941]], "total_site_moment_bohr_magnetons": 0.0, "start_made_by": "relaxation in the learned potential PET-OMat", "start_angstrom": {"symbols": ["Ru", "Ru", "Ru", "Ru", "Ru", "Ru", "Ru", "Ru", "Ru", "Ru", "Ru", "Ru", "Ru", "Ru", "Ru", "Ru", "Ru", "Ru", "Ru", "Ru", "Ru", "Ru", "Ru", "Ru", "Ru", "Ru", "Ru", "Ru", "Ru", "Ru", "Ru", "Ru", "Ru", "Ru", "Ru", "Ru", "Ru", "Ru", "Ru", "Ru", "Ru", "Ru", "Ru", "Ru", "Ru", "Ru", "Ru", "Ru", "Ru", "Ru", "Ru", "Ru", "Ru", "Ru", "Ru", "Ru", "Ru", "Ru", "Ru", "Ru", "Ru", "Ru", "Ru", "Ru", "Ru", "Ru", "Ru", "Ru", "Ru", "Ru", "Ru", "Ru", "Ru", "Ru", "Ru", "Ru", "Ru", "Ru", "Ru", "Ru", "Ru", "Ru", "Ru", "Ru", "Ru", "Ru", "Ru", "Ru"], "cell": [[8.5232, 0.0, 0.0], [0.0, 7.153318, 0.0], [1.70464, 0.0, 19.963102]], "positions": [[2.776011, 2.467743, 15.39918], [4.81435, 0.773659, 15.719902], [2.808859, 4.809463, 16.422258], [4.910156, 3.308868, 16.615351], [2.728512, 0.270566, 17.133561], [4.891483, 5.930057, 17.470215], [2.756211, 2.788362, 18.078582], [4.881137, 1.284975, 18.338855], [2.767071, 5.379304, 18.95498], [4.892705, 3.832356, 19.229319], [2.755168, 0.773532, 19.828741], [3.191268, 6.391709, 0.158224], [1.053731, 3.332886, 0.757645], [3.179365, 1.785938, 1.031984], [1.065299, 5.880266, 1.648109], [3.190225, 4.376879, 1.908382], [1.054953, 1.235184, 2.516749], [3.217925, 6.894676, 2.853404], [1.03628, 3.856374, 3.371614], [3.137577, 2.355778, 3.564706], [1.132086, 6.391582, 4.267062], [3.170425, 4.697498, 4.587784], [1.891945, 6.044402, 14.569336], [4.115206, 4.350318, 14.248614], [1.859097, 1.232805, 13.546257], [4.0194, 6.885527, 13.353165], [1.939445, 3.847225, 12.834955], [4.038073, 2.353398, 12.4983], [1.911745, 6.365021, 11.889934], [4.048419, 4.861634, 11.62966], [1.900885, 1.802645, 11.013536], [4.036851, 0.255697, 10.739197], [1.912788, 4.350191, 10.139775], [4.033648, 2.81505, 9.847189], [1.909585, 6.909545, 9.247768], [4.045551, 5.362597, 8.973429], [1.898017, 2.303607, 8.357304], [4.034691, 0.800221, 8.097031], [1.908363, 4.811843, 7.488664], [4.006992, 3.318017, 7.15201], [1.927036, 0.279715, 6.6338], [4.087339, 5.932437, 6.440707], [1.83123, 2.814923, 5.738351], [4.054491, 1.120839, 5.417629], [7.037611, 2.467743, 15.39918], [9.07595, 0.773659, 15.719902], [7.070459, 4.809463, 16.422258], [9.171756, 3.308868, 16.615351], [6.990112, 0.270566, 17.133561], [9.153083, 5.930057, 17.470215], [7.017811, 2.788362, 18.078582], [9.142737, 1.284975, 18.338855], [7.028671, 5.379304, 18.95498], [9.154305, 3.832356, 19.229319], [7.016768, 0.773532, 19.828741], [7.452868, 6.391709, 0.158224], [5.315331, 3.332886, 0.757645], [7.440965, 1.785938, 1.031984], [5.326899, 5.880266, 1.648109], [7.451825, 4.376879, 1.908382], [5.316553, 1.235184, 2.516749], [7.479525, 6.894676, 2.853404], [5.29788, 3.856374, 3.371614], [7.399177, 2.355778, 3.564706], [5.393686, 6.391582, 4.267062], [7.432025, 4.697498, 4.587784], [6.153545, 6.044402, 14.569336], [8.376806, 4.350318, 14.248614], [6.120697, 1.232805, 13.546257], [8.281, 6.885527, 13.353165], [6.201045, 3.847225, 12.834955], [8.299673, 2.353398, 12.4983], [6.173345, 6.365021, 11.889934], [8.310019, 4.861634, 11.62966], [6.162485, 1.802645, 11.013536], [8.298451, 0.255697, 10.739197], [6.174388, 4.350191, 10.139775], [8.295248, 2.81505, 9.847189], [6.171185, 6.909545, 9.247768], [8.307151, 5.362597, 8.973429], [6.159617, 2.303607, 8.357304], [8.296291, 0.800221, 8.097031], [6.169963, 4.811843, 7.488664], [8.268592, 3.318017, 7.15201], [6.188636, 0.279715, 6.6338], [8.348939, 5.932437, 6.440707], [6.09283, 2.814923, 5.738351], [8.316091, 1.120839, 5.417629]]}, "relaxed_by_dft_angstrom": {"symbols": ["Ru", "Ru", "Ru", "Ru", "Ru", "Ru", "Ru", "Ru", "Ru", "Ru", "Ru", "Ru", "Ru", "Ru", "Ru", "Ru", "Ru", "Ru", "Ru", "Ru", "Ru", "Ru", "Ru", "Ru", "Ru", "Ru", "Ru", "Ru", "Ru", "Ru", "Ru", "Ru", "Ru", "Ru", "Ru", "Ru", "Ru", "Ru", "Ru", "Ru", "Ru", "Ru", "Ru", "Ru", "Ru", "Ru", "Ru", "Ru", "Ru", "Ru", "Ru", "Ru", "Ru", "Ru", "Ru", "Ru", "Ru", "Ru", "Ru", "Ru", "Ru", "Ru", "Ru", "Ru", "Ru", "Ru", "Ru", "Ru", "Ru", "Ru", "Ru", "Ru", "Ru", "Ru", "Ru", "Ru", "Ru", "Ru", "Ru", "Ru", "Ru", "Ru", "Ru", "Ru", "Ru", "Ru", "Ru", "Ru"], "cell": [[8.5232, 0.0, 0.0], [0.0, 7.153318, 0.0], [1.70464, 0.0, 19.963102]], "positions": [[2.792939, 2.470579, 15.385663], [4.820038, 0.774963, 15.722525], [2.79721, 4.809615, 16.422747], [4.915034, 3.316141, 16.624051], [2.727698, 0.266132, 17.116726], [4.895806, 5.927528, 17.459346], [2.752251, 2.7919, 18.072593], [4.882865, 1.288611, 18.333454], [2.772863, 5.387952, 18.953972], [4.893718, 3.840813, 19.221853], [2.755332, 0.76991, 19.826138], [3.191104, 6.395331, 0.160826], [1.052719, 3.324428, 0.765111], [3.173573, 1.777289, 1.032992], [1.063571, 5.87663, 1.65351], [3.194185, 4.373341, 1.914371], [1.05063, 1.237713, 2.527618], [3.218738, 6.89911, 2.870238], [1.031402, 3.849101, 3.362913], [3.149226, 2.355627, 3.564217], [1.126398, 6.390279, 4.264439], [3.153497, 4.694662, 4.601301], [1.875017, 6.047238, 14.582852], [4.109518, 4.351622, 14.24599], [1.870746, 1.232956, 13.545768], [4.014522, 6.8928, 13.344464], [1.940258, 3.842791, 12.851789], [4.03375, 2.350869, 12.509169], [1.915705, 6.368559, 11.895922], [4.046691, 4.86527, 11.635061], [1.895093, 1.811293, 11.014543], [4.035839, 0.264154, 10.746662], [1.912624, 4.346569, 10.142377], [4.033812, 2.818672, 9.844587], [1.910598, 6.901087, 9.240302], [4.051343, 5.353948, 8.972421], [1.899745, 2.299971, 8.351903], [4.030731, 0.796682, 8.091042], [1.912686, 4.814372, 7.477795], [4.006178, 3.322451, 7.135175], [1.931914, 0.272442, 6.6425], [4.07569, 5.932286, 6.441196], [1.836918, 2.81362, 5.740974], [4.071419, 1.118003, 5.404112], [7.054539, 2.470579, 15.385663], [9.081638, 0.774963, 15.722525], [7.05881, 4.809615, 16.422747], [9.176634, 3.316141, 16.624051], [6.989298, 0.266132, 17.116726], [9.157406, 5.927528, 17.459346], [7.013851, 2.7919, 18.072593], [9.144465, 1.288611, 18.333454], [7.034463, 5.387952, 18.953972], [9.155318, 3.840813, 19.221853], [7.016932, 0.76991, 19.826138], [7.452704, 6.395331, 0.160826], [5.314319, 3.324428, 0.765111], [7.435173, 1.777289, 1.032992], [5.325171, 5.87663, 1.65351], [7.455785, 4.373341, 1.914371], [5.31223, 1.237713, 2.527618], [7.480338, 6.89911, 2.870238], [5.293002, 3.849101, 3.362913], [7.410826, 2.355627, 3.564217], [5.387998, 6.390279, 4.264439], [7.415097, 4.694662, 4.601301], [6.136617, 6.047238, 14.582852], [8.371118, 4.351622, 14.24599], [6.132346, 1.232956, 13.545768], [8.276122, 6.8928, 13.344464], [6.201858, 3.842791, 12.851789], [8.29535, 2.350869, 12.509169], [6.177305, 6.368559, 11.895922], [8.308291, 4.86527, 11.635061], [6.156693, 1.811293, 11.014543], [8.297439, 0.264154, 10.746662], [6.174224, 4.346569, 10.142377], [8.295412, 2.818672, 9.844587], [6.172198, 6.901087, 9.240302], [8.312943, 5.353948, 8.972421], [6.161345, 2.299971, 8.351903], [8.292331, 0.796682, 8.091042], [6.174286, 4.814372, 7.477795], [8.267778, 3.322451, 7.135175], [6.193514, 0.272442, 6.6425], [8.33729, 5.932286, 6.441196], [6.098518, 2.81362, 5.740974], [8.333019, 1.118003, 5.404112]]}}, {"cell": "Σ7(21-30) tilt boundary with one Te", "site": "in place of one Ru, 0.1 Å from site 2, 10 neighbours at 2.60–2.91 Å and the next at 3.60", "energy_from_the_grain_eV": -1.306, "k_mesh": [4, 5, 2], "energy_eV": -519471.1313003293, "stress_GPa": [[-3.5815, 0.0015, 0.0647], [0.0015, -2.7087, 0.1574], [0.0647, 0.1574, -1.5995]], "total_site_moment_bohr_magnetons": 0.0, "start_made_by": "relaxation in the learned potential PET-OMat", "start_angstrom": {"symbols": ["Ru", "Ru", "Ru", "Ru", "Ru", "Ru", "Ru", "Ru", "Ru", "Ru", "Ru", "Ru", "Ru", "Ru", "Ru", "Ru", "Ru", "Ru", "Ru", "Ru", "Ru", "Ru", "Ru", "Ru", "Ru", "Ru", "Ru", "Ru", "Ru", "Ru", "Ru", "Ru", "Ru", "Ru", "Ru", "Ru", "Ru", "Ru", "Ru", "Ru", "Ru", "Ru", "Te", "Ru", "Ru", "Ru", "Ru", "Ru", "Ru", "Ru", "Ru", "Ru", "Ru", "Ru", "Ru", "Ru", "Ru", "Ru", "Ru", "Ru", "Ru", "Ru", "Ru", "Ru", "Ru", "Ru", "Ru", "Ru", "Ru", "Ru", "Ru", "Ru", "Ru", "Ru", "Ru", "Ru", "Ru", "Ru", "Ru", "Ru", "Ru", "Ru", "Ru", "Ru", "Ru", "Ru", "Ru", "Ru"], "cell": [[8.5232, 0.0, 0.0], [0.0, 7.153318, 0.0], [1.70464, 0.0, 19.963102]], "positions": [[2.79941, 2.480653, 15.384043], [4.821688, 0.789179, 15.724647], [2.807848, 4.818367, 16.425993], [4.922502, 3.327248, 16.621987], [2.733178, 0.278908, 17.115034], [4.904316, 5.941342, 17.454973], [2.758932, 2.804855, 18.064724], [4.890463, 1.303538, 18.328355], [2.779867, 5.404225, 18.946076], [4.90253, 3.855692, 19.212243], [2.764847, 0.787448, 19.817272], [3.198625, 6.414423, 0.151893], [1.060596, 3.340406, 0.74449], [3.186448, 1.795869, 1.023625], [1.069585, 5.897087, 1.636927], [3.202771, 4.39166, 1.891553], [1.061152, 1.253603, 2.502935], [3.220867, 6.916016, 2.873941], [1.021754, 3.88791, 3.304316], [3.198949, 2.374968, 3.54147], [1.102068, 6.412473, 4.252656], [3.180342, 4.802829, 4.569764], [1.865576, 6.046018, 14.598443], [4.109706, 4.355892, 14.254924], [1.87052, 1.224152, 13.5573], [4.008549, 6.888678, 13.360724], [1.937578, 3.836082, 12.874938], [4.029689, 2.343675, 12.532684], [1.912214, 6.361271, 11.916611], [4.042378, 4.855266, 11.654995], [1.891096, 1.812045, 11.02709], [4.032071, 0.25591, 10.766837], [1.908368, 4.331205, 10.165939], [4.037563, 2.807504, 9.870128], [1.905183, 6.871952, 9.26139], [4.059598, 5.344703, 9.00637], [1.899074, 2.266162, 8.434214], [4.025691, 0.778281, 8.09907], [1.915157, 4.879389, 7.540015], [4.019027, 3.316613, 7.166779], [1.918086, 0.221283, 6.647827], [4.102633, 5.903831, 6.471046], [1.754395, 2.778959, 5.701343], [4.113241, 1.069635, 5.367111], [7.060486, 2.47922, 15.386177], [9.084535, 0.789372, 15.724882], [7.068361, 4.817491, 16.426482], [9.184336, 3.327239, 16.620932], [6.994873, 0.27828, 17.113524], [9.165207, 5.940896, 17.452566], [7.020865, 2.803396, 18.065993], [9.151197, 1.302852, 18.329008], [7.041234, 5.40293, 18.947868], [9.162044, 3.855549, 19.210762], [7.023376, 0.783761, 19.817174], [7.458405, 6.412118, 0.150039], [5.323824, 3.338026, 0.753391], [7.442303, 1.793013, 1.021399], [5.331893, 5.894093, 1.643315], [7.455442, 4.391947, 1.890824], [5.32853, 1.246355, 2.51405], [7.483295, 6.918879, 2.853888], [5.305701, 3.869067, 3.349124], [7.414051, 2.374749, 3.555469], [5.403546, 6.397202, 4.26418], [7.412275, 4.708693, 4.586477], [6.126436, 6.047121, 14.599722], [8.370609, 4.355428, 14.255733], [6.130735, 1.226077, 13.558572], [8.270817, 6.888129, 13.362749], [6.199567, 3.835107, 12.873861], [8.292398, 2.343184, 12.534217], [6.172961, 6.359408, 11.919302], [8.305265, 4.855697, 11.655128], [6.151357, 1.802151, 11.036378], [8.292075, 0.256585, 10.772569], [6.168855, 4.333547, 10.174156], [8.283877, 2.804486, 9.872106], [6.166551, 6.894246, 9.268556], [8.297808, 5.345203, 9.00484], [6.148167, 2.277621, 8.376272], [8.288916, 0.78027, 8.116263], [6.16621, 4.803732, 7.510629], [8.228651, 3.3243, 7.189059], [6.182104, 0.241456, 6.682686], [8.319622, 5.901146, 6.463916], [6.094444, 2.812802, 5.742997], [8.229542, 1.063314, 5.423695]]}, "relaxed_by_dft_angstrom": {"symbols": ["Ru", "Ru", "Ru", "Ru", "Ru", "Ru", "Ru", "Ru", "Ru", "Ru", "Ru", "Ru", "Ru", "Ru", "Ru", "Ru", "Ru", "Ru", "Ru", "Ru", "Ru", "Ru", "Ru", "Ru", "Ru", "Ru", "Ru", "Ru", "Ru", "Ru", "Ru", "Ru", "Ru", "Ru", "Ru", "Ru", "Ru", "Ru", "Ru", "Ru", "Ru", "Ru", "Te", "Ru", "Ru", "Ru", "Ru", "Ru", "Ru", "Ru", "Ru", "Ru", "Ru", "Ru", "Ru", "Ru", "Ru", "Ru", "Ru", "Ru", "Ru", "Ru", "Ru", "Ru", "Ru", "Ru", "Ru", "Ru", "Ru", "Ru", "Ru", "Ru", "Ru", "Ru", "Ru", "Ru", "Ru", "Ru", "Ru", "Ru", "Ru", "Ru", "Ru", "Ru", "Ru", "Ru", "Ru", "Ru"], "cell": [[8.5232, 0.0, 0.0], [0.0, 7.153318, 0.0], [1.70464, 0.0, 19.963102]], "positions": [[2.800992, 2.476147, 15.384641], [4.826312, 0.787074, 15.725804], [2.812695, 4.815449, 16.426333], [4.925775, 3.324507, 16.618679], [2.73665, 0.273837, 17.110002], [4.908499, 5.938187, 17.4509], [2.764684, 2.801043, 18.063452], [4.895535, 1.299117, 18.32333], [2.787077, 5.402689, 18.94443], [4.906326, 3.853532, 19.210862], [2.770174, 0.784048, 19.818291], [3.207558, 6.409563, 0.148864], [1.067546, 3.331523, 0.743517], [3.196922, 1.793714, 1.018284], [1.076845, 5.884444, 1.633761], [3.211318, 4.39293, 1.896121], [1.073604, 1.243178, 2.477992], [3.224298, 6.906683, 2.863941], [1.030769, 3.86943, 3.31354], [3.19977, 2.367375, 3.528607], [1.109916, 6.408796, 4.250706], [3.192304, 4.793908, 4.577562], [1.865234, 6.044142, 14.596351], [4.108964, 4.360372, 14.256064], [1.861646, 1.225503, 13.55718], [4.006484, 6.890536, 13.364427], [1.934803, 3.837766, 12.87621], [4.025612, 2.347296, 12.541359], [1.907554, 6.364935, 11.917714], [4.035725, 4.860449, 11.656367], [1.883907, 1.814494, 11.03116], [4.026082, 0.260922, 10.768634], [1.903391, 4.333734, 10.160444], [4.029769, 2.80751, 9.875785], [1.901561, 6.882002, 9.254196], [4.047824, 5.358388, 9.006999], [1.883209, 2.274005, 8.444494], [4.02438, 0.786218, 8.107614], [1.913097, 4.87725, 7.532379], [4.026142, 3.315399, 7.185973], [1.904536, 0.238633, 6.635797], [4.098861, 5.917107, 6.469965], [1.743664, 2.770282, 5.703399], [4.091447, 1.086976, 5.378296], [7.061778, 2.477878, 15.386559], [9.087792, 0.789432, 15.723874], [7.073453, 4.816997, 16.427591], [9.186083, 3.324145, 16.617995], [7.001246, 0.275224, 17.112514], [9.170328, 5.937103, 17.447758], [7.025554, 2.799824, 18.066998], [9.157503, 1.298647, 18.324945], [7.048532, 5.401227, 18.946921], [9.168405, 3.850103, 19.208437], [7.027747, 0.778488, 19.812766], [7.467892, 6.406629, 0.14983], [5.330465, 3.335384, 0.750686], [7.446627, 1.790726, 1.014226], [5.340657, 5.888027, 1.643519], [7.462742, 4.384096, 1.888254], [5.333641, 1.241064, 2.502334], [7.487497, 6.91297, 2.846686], [5.320147, 3.865807, 3.347529], [7.420032, 2.35567, 3.546395], [5.407248, 6.403393, 4.268441], [7.438139, 4.707404, 4.572372], [6.127842, 6.044427, 14.597745], [8.369934, 4.358181, 14.255314], [6.126259, 1.226297, 13.56052], [8.269175, 6.888251, 13.363155], [6.195549, 3.837117, 12.876704], [8.287129, 2.348808, 12.536987], [6.168928, 6.360427, 11.918303], [8.300857, 4.860714, 11.655137], [6.144279, 1.805831, 11.044835], [8.288019, 0.263495, 10.775235], [6.163492, 4.338875, 10.172968], [8.27626, 2.806451, 9.879614], [6.162281, 6.900951, 9.273005], [8.297821, 5.351975, 9.001688], [6.133289, 2.281929, 8.385951], [8.284509, 0.78684, 8.120196], [6.153376, 4.807825, 7.533351], [8.220844, 3.337953, 7.202709], [6.163452, 0.254469, 6.687696], [8.308728, 5.900063, 6.466912], [6.097941, 2.839929, 5.748193], [8.195945, 1.051203, 5.422347]]}}, {"cell": "Σ7(21-30) tilt boundary with one Te", "site": "in place of one Ru, 0.2 Å from site 3, 9 neighbours at 2.49–2.82 Å and the next at 3.27", "energy_from_the_grain_eV": -0.988, "k_mesh": [4, 5, 2], "energy_eV": -519470.7766036968, "stress_GPa": [[-3.5913, 0.1192, -0.4383], [0.1192, -2.6636, 0.1658], [-0.4383, 0.1658, -2.4267]], "total_site_moment_bohr_magnetons": 0.0, "start_made_by": "relaxation in the learned potential PET-OMat", "start_angstrom": {"symbols": ["Ru", "Ru", "Ru", "Ru", "Ru", "Ru", "Ru", "Ru", "Ru", "Ru", "Ru", "Ru", "Ru", "Ru", "Ru", "Ru", "Ru", "Ru", "Ru", "Ru", "Ru", "Ru", "Ru", "Ru", "Ru", "Ru", "Ru", "Ru", "Ru", "Ru", "Ru", "Ru", "Ru", "Ru", "Ru", "Ru", "Ru", "Ru", "Ru", "Ru", "Ru", "Ru", "Ru", "Ru", "Ru", "Ru", "Ru", "Ru", "Ru", "Ru", "Ru", "Ru", "Ru", "Ru", "Ru", "Ru", "Ru", "Ru", "Ru", "Ru", "Ru", "Ru", "Ru", "Ru", "Ru", "Te", "Ru", "Ru", "Ru", "Ru", "Ru", "Ru", "Ru", "Ru", "Ru", "Ru", "Ru", "Ru", "Ru", "Ru", "Ru", "Ru", "Ru", "Ru", "Ru", "Ru", "Ru", "Ru"], "cell": [[8.5232, 0.0, 0.0], [0.0, 7.153318, 0.0], [1.70464, 0.0, 19.963102]], "positions": [[2.789868, 2.477789, 15.384262], [4.8108, 0.784268, 15.716278], [2.789236, 4.806685, 16.422885], [4.907045, 3.316155, 16.619401], [2.716864, 0.268596, 17.102913], [4.885482, 5.931511, 17.440173], [2.739203, 2.791104, 18.062817], [4.868679, 1.288392, 18.321206], [2.759118, 5.395443, 18.937686], [4.876044, 3.847114, 19.202382], [2.741514, 0.768625, 19.805838], [3.173267, 6.392561, 0.150664], [1.041627, 3.328641, 0.745629], [3.153651, 1.786829, 1.006617], [1.044261, 5.873972, 1.636932], [3.15991, 4.367943, 1.896039], [1.04172, 1.257868, 2.490411], [3.191907, 6.912823, 2.81753], [1.025464, 3.85006, 3.370208], [3.12135, 2.344665, 3.583551], [1.166047, 6.455835, 4.245992], [3.151233, 4.709568, 4.594487], [1.878016, 6.05251, 14.59609], [4.117706, 4.357132, 14.261914], [1.882093, 1.22748, 13.556422], [4.022131, 6.889849, 13.360319], [1.952396, 3.839896, 12.879008], [4.045226, 2.349966, 12.535783], [1.930108, 6.363166, 11.917422], [4.060996, 4.859263, 11.660164], [1.912046, 1.808986, 11.041396], [4.052974, 0.261653, 10.773301], [1.934575, 4.33937, 10.175664], [4.053466, 2.813889, 9.872855], [1.930657, 6.898223, 9.273114], [4.064972, 5.356654, 9.009638], [1.931249, 2.288782, 8.385617], [4.051375, 0.789515, 8.123849], [1.951814, 4.805761, 7.524297], [4.040093, 3.321755, 7.165365], [1.958378, 0.270944, 6.671878], [4.096423, 5.929923, 6.454322], [1.855568, 2.826275, 5.782577], [4.062754, 1.153617, 5.450245], [7.051833, 2.477084, 15.383282], [9.074907, 0.784519, 15.71661], [7.050547, 4.805849, 16.422428], [9.17046, 3.317369, 16.619316], [6.976938, 0.268409, 17.100131], [9.146945, 5.931813, 17.43619], [6.999508, 2.789203, 18.058477], [9.130436, 1.288377, 18.316729], [7.016912, 5.393109, 18.934996], [9.140397, 3.843213, 19.210797], [6.996292, 0.768892, 19.803296], [7.433854, 6.392605, 0.141646], [5.285598, 3.329257, 0.732876], [7.418793, 1.783709, 0.997846], [5.297186, 5.861565, 1.639492], [7.436314, 4.35193, 1.838662], [5.274457, 1.253401, 2.479468], [7.459206, 6.964622, 2.778633], [5.224978, 3.8194, 3.30984], [7.378419, 2.26618, 3.5588], [5.3056, 6.458499, 4.234155], [7.345192, 4.834147, 4.55135], [6.138267, 6.053052, 14.596417], [8.378946, 4.358161, 14.263466], [6.141452, 1.228001, 13.556111], [8.283548, 6.889753, 13.361623], [6.213401, 3.839876, 12.877549], [8.307676, 2.349789, 12.539929], [6.191053, 6.363199, 11.918017], [8.324386, 4.859509, 11.663624], [6.17209, 1.809972, 11.042479], [8.313238, 0.263334, 10.777868], [6.189449, 4.341364, 10.17812], [8.31444, 2.811807, 9.878599], [6.190554, 6.894114, 9.269081], [8.334267, 5.34557, 9.022165], [6.180663, 2.288167, 8.382595], [8.312834, 0.787224, 8.123974], [6.184356, 4.808593, 7.557927], [8.308827, 3.32036, 7.237903], [6.197677, 0.278857, 6.667262], [8.383714, 5.940191, 6.514954], [6.171394, 2.788478, 5.761665], [8.362585, 1.139787, 5.454157]]}, "relaxed_by_dft_angstrom": {"symbols": ["Ru", "Ru", "Ru", "Ru", "Ru", "Ru", "Ru", "Ru", "Ru", "Ru", "Ru", "Ru", "Ru", "Ru", "Ru", "Ru", "Ru", "Ru", "Ru", "Ru", "Ru", "Ru", "Ru", "Ru", "Ru", "Ru", "Ru", "Ru", "Ru", "Ru", "Ru", "Ru", "Ru", "Ru", "Ru", "Ru", "Ru", "Ru", "Ru", "Ru", "Ru", "Ru", "Ru", "Ru", "Ru", "Ru", "Ru", "Ru", "Ru", "Ru", "Ru", "Ru", "Ru", "Ru", "Ru", "Ru", "Ru", "Ru", "Ru", "Ru", "Ru", "Ru", "Ru", "Ru", "Ru", "Te", "Ru", "Ru", "Ru", "Ru", "Ru", "Ru", "Ru", "Ru", "Ru", "Ru", "Ru", "Ru", "Ru", "Ru", "Ru", "Ru", "Ru", "Ru", "Ru", "Ru", "Ru", "Ru"], "cell": [[8.5232, 0.0, 0.0], [0.0, 7.153318, 0.0], [1.70464, 0.0, 19.963102]], "positions": [[2.793727, 2.476555, 15.384013], [4.813398, 0.788366, 15.716538], [2.803532, 4.808656, 16.423306], [4.914462, 3.316962, 16.61378], [2.72436, 0.272399, 17.101434], [4.8949, 5.935889, 17.435885], [2.749562, 2.792351, 18.06356], [4.880636, 1.293525, 18.317575], [2.770463, 5.399571, 18.935008], [4.888641, 3.851378, 19.199267], [2.755953, 0.768304, 19.804844], [3.187139, 6.398608, 0.146208], [1.055061, 3.333573, 0.738541], [3.161086, 1.796645, 1.006797], [1.065991, 5.876415, 1.629036], [3.17549, 4.376907, 1.880165], [1.054601, 1.254735, 2.490578], [3.208375, 6.922259, 2.822464], [1.056366, 3.834362, 3.364096], [3.157205, 2.358791, 3.583909], [1.159791, 6.455589, 4.242415], [3.160279, 4.72005, 4.588872], [1.867196, 6.045254, 14.601216], [4.112831, 4.357617, 14.259493], [1.877232, 1.220225, 13.558066], [4.013703, 6.884012, 13.363885], [1.942307, 3.836332, 12.882442], [4.034337, 2.347832, 12.541264], [1.918102, 6.358221, 11.918795], [4.04871, 4.856779, 11.662081], [1.894685, 1.804368, 11.046436], [4.044555, 0.259303, 10.777593], [1.922862, 4.33484, 10.176084], [4.039119, 2.808611, 9.874192], [1.919909, 6.890818, 9.282298], [4.049845, 5.34956, 9.017453], [1.916944, 2.282808, 8.391138], [4.037057, 0.783376, 8.129144], [1.934269, 4.796078, 7.531475], [4.026657, 3.315258, 7.171135], [1.942921, 0.253358, 6.683627], [4.094333, 5.9074, 6.463941], [1.849938, 2.819907, 5.780047], [4.018588, 1.125179, 5.46852], [7.056406, 2.476779, 15.381001], [9.081255, 0.794033, 15.715858], [7.057713, 4.808029, 16.42171], [9.178632, 3.320104, 16.614654], [6.986188, 0.272268, 17.092844], [9.156182, 5.934714, 17.419806], [7.008866, 2.791937, 18.057229], [9.142036, 1.29396, 18.316022], [7.031105, 5.399135, 18.929284], [9.152535, 3.849443, 19.206247], [7.00689, 0.774997, 19.798615], [7.448537, 6.394064, 0.135342], [5.302873, 3.336786, 0.729553], [7.431301, 1.790716, 0.992354], [5.30253, 5.867646, 1.632892], [7.450579, 4.352972, 1.826577], [5.296182, 1.261531, 2.456468], [7.46696, 6.963402, 2.748587], [5.237428, 3.842845, 3.318975], [7.379738, 2.2569, 3.568582], [5.324776, 6.4833, 4.238026], [7.386452, 4.835114, 4.517384], [6.131408, 6.048387, 14.598156], [8.376114, 4.360638, 14.261924], [6.13063, 1.224022, 13.557446], [8.273896, 6.888964, 13.365647], [6.204709, 3.836604, 12.884433], [8.29812, 2.345433, 12.553647], [6.181572, 6.359028, 11.920037], [8.310765, 4.858061, 11.668001], [6.159884, 1.806161, 11.046677], [8.302824, 0.25909, 10.781821], [6.176683, 4.338428, 10.180036], [8.301568, 2.811433, 9.881458], [6.175756, 6.889495, 9.271467], [8.319922, 5.34471, 9.019213], [6.165573, 2.287006, 8.38155], [8.293779, 0.788337, 8.127073], [6.16402, 4.797212, 7.578882], [8.29903, 3.316464, 7.264426], [6.177015, 0.27805, 6.669512], [8.360462, 5.945952, 6.517901], [6.163305, 2.795749, 5.748314], [8.359577, 1.15444, 5.471399]]}}, {"cell": "Σ7(21-30) tilt boundary with one Te", "site": "in place of one Ru, 0.1 Å from site 1, 10 neighbours at 2.52–2.75 Å and the next at 3.57", "energy_from_the_grain_eV": -0.7, "k_mesh": [4, 5, 2], "energy_eV": -519470.53768303205, "stress_GPa": [[-3.6722, 0.0764, -0.4106], [0.0764, -3.1334, -0.2114], [-0.4106, -0.2114, -1.2128]], "total_site_moment_bohr_magnetons": 0.0, "start_made_by": "relaxation in the learned potential PET-OMat", "start_angstrom": {"symbols": ["Ru", "Ru", "Te", "Ru", "Ru", "Ru", "Ru", "Ru", "Ru", "Ru", "Ru", "Ru", "Ru", "Ru", "Ru", "Ru", "Ru", "Ru", "Ru", "Ru", "Ru", "Ru", "Ru", "Ru", "Ru", "Ru", "Ru", "Ru", "Ru", "Ru", "Ru", "Ru", "Ru", "Ru", "Ru", "Ru", "Ru", "Ru", "Ru", "Ru", "Ru", "Ru", "Ru", "Ru", "Ru", "Ru", "Ru", "Ru", "Ru", "Ru", "Ru", "Ru", "Ru", "Ru", "Ru", "Ru", "Ru", "Ru", "Ru", "Ru", "Ru", "Ru", "Ru", "Ru", "Ru", "Ru", "Ru", "Ru", "Ru", "Ru", "Ru", "Ru", "Ru", "Ru", "Ru", "Ru", "Ru", "Ru", "Ru", "Ru", "Ru", "Ru", "Ru", "Ru", "Ru", "Ru", "Ru", "Ru"], "cell": [[8.5232, 0.0, 0.0], [0.0, 7.153318, 0.0], [1.70464, 0.0, 19.963102]], "positions": [[2.820007, 2.37715, 15.308356], [4.853515, 0.779674, 15.742116], [2.857273, 4.823772, 16.471567], [4.996537, 3.286761, 16.649737], [2.738245, 0.342861, 17.111825], [4.965054, 5.960929, 17.50353], [2.772058, 2.76345, 18.129847], [4.915137, 1.303865, 18.357817], [2.781712, 5.396215, 19.039949], [4.921263, 3.850645, 19.238205], [2.77121, 0.777857, 19.833419], [3.21566, 6.403667, 0.18921], [1.068742, 3.333785, 0.778105], [3.18912, 1.783085, 1.052209], [1.077496, 5.888929, 1.667165], [3.209552, 4.380118, 1.931336], [1.063285, 1.242003, 2.54971], [3.230221, 6.904953, 2.89191], [1.040437, 3.855746, 3.377138], [3.157194, 2.362412, 3.575483], [1.133809, 6.3916, 4.280582], [3.15911, 4.6945, 4.612639], [1.817074, 6.084824, 14.568817], [4.111185, 4.32554, 14.20678], [1.835358, 1.223432, 13.517203], [4.00257, 6.885105, 13.351527], [1.916563, 3.8396, 12.838647], [4.009709, 2.339776, 12.49738], [1.896647, 6.364916, 11.894443], [4.025356, 4.861825, 11.624296], [1.875117, 1.810547, 11.004134], [4.017057, 0.260718, 10.748023], [1.89607, 4.346692, 10.135905], [4.016674, 2.818953, 9.838307], [1.895285, 6.900419, 9.237279], [4.03572, 5.352491, 8.968233], [1.885538, 2.301323, 8.348292], [4.016994, 0.798583, 8.093215], [1.90127, 4.815134, 7.475831], [3.995253, 3.322732, 7.134263], [1.923003, 0.275437, 6.645436], [4.065195, 5.93634, 6.446218], [1.830379, 2.813409, 5.742305], [4.066309, 1.117358, 5.41179], [7.064253, 2.469418, 15.37731], [9.056147, 0.785266, 15.729035], [7.075864, 4.814359, 16.424717], [9.172802, 3.304767, 16.611605], [7.01322, 0.284724, 17.138353], [9.141087, 5.955476, 17.471148], [7.047978, 2.801739, 18.099525], [9.14924, 1.303006, 18.352382], [7.059378, 5.391532, 18.982765], [9.166546, 3.851168, 19.234503], [7.035419, 0.780056, 19.850843], [7.459988, 6.409002, 0.186402], [5.331196, 3.333809, 0.777558], [7.450531, 1.785037, 1.050507], [5.340266, 5.885264, 1.673332], [7.468129, 4.37966, 1.929208], [5.324822, 1.243645, 2.550107], [7.492417, 6.905188, 2.88992], [5.302712, 3.853745, 3.375408], [7.422078, 2.363262, 3.575167], [5.396016, 6.393022, 4.28029], [7.419947, 4.695618, 4.612515], [6.125745, 6.043309, 14.583243], [8.335299, 4.350439, 14.221826], [6.114782, 1.233964, 13.543783], [8.243585, 6.896747, 13.333781], [6.178236, 3.837619, 12.828716], [8.270473, 2.351532, 12.494814], [6.156309, 6.366914, 11.889431], [8.286867, 4.864495, 11.624157], [6.136146, 1.80881, 11.005999], [8.277941, 0.262269, 10.740701], [6.155615, 4.347043, 10.135715], [8.277521, 2.820177, 9.838291], [6.154987, 6.900189, 9.23768], [8.297537, 5.35403, 8.968564], [6.147135, 2.301122, 8.349645], [8.27875, 0.799042, 8.092584], [6.162897, 4.815217, 7.473845], [8.25621, 3.322647, 7.133739], [6.18447, 0.274575, 6.646224], [8.327367, 5.935801, 6.447021], [6.092459, 2.813041, 5.741796], [8.327553, 1.116486, 5.41128]]}, "relaxed_by_dft_angstrom": {"symbols": ["Ru", "Ru", "Te", "Ru", "Ru", "Ru", "Ru", "Ru", "Ru", "Ru", "Ru", "Ru", "Ru", "Ru", "Ru", "Ru", "Ru", "Ru", "Ru", "Ru", "Ru", "Ru", "Ru", "Ru", "Ru", "Ru", "Ru", "Ru", "Ru", "Ru", "Ru", "Ru", "Ru", "Ru", "Ru", "Ru", "Ru", "Ru", "Ru", "Ru", "Ru", "Ru", "Ru", "Ru", "Ru", "Ru", "Ru", "Ru", "Ru", "Ru", "Ru", "Ru", "Ru", "Ru", "Ru", "Ru", "Ru", "Ru", "Ru", "Ru", "Ru", "Ru", "Ru", "Ru", "Ru", "Ru", "Ru", "Ru", "Ru", "Ru", "Ru", "Ru", "Ru", "Ru", "Ru", "Ru", "Ru", "Ru", "Ru", "Ru", "Ru", "Ru", "Ru", "Ru", "Ru", "Ru", "Ru", "Ru"], "cell": [[8.5232, 0.0, 0.0], [0.0, 7.153318, 0.0], [1.70464, 0.0, 19.963102]], "positions": [[2.805334, 2.401671, 15.298187], [4.842643, 0.783216, 15.732479], [2.861939, 4.82153, 16.495132], [4.993848, 3.295175, 16.654803], [2.727547, 0.342534, 17.111022], [4.963506, 5.968339, 17.511823], [2.764967, 2.758791, 18.131653], [4.89953, 1.305334, 18.349423], [2.776404, 5.397356, 19.04871], [4.919661, 3.849825, 19.243925], [2.76315, 0.778703, 19.833263], [3.208004, 6.405709, 0.194456], [1.063504, 3.340874, 0.771431], [3.180053, 1.786728, 1.053414], [1.071509, 5.887621, 1.671341], [3.204843, 4.383303, 1.929844], [1.05731, 1.243325, 2.559737], [3.224902, 6.904484, 2.893854], [1.038365, 3.853516, 3.378225], [3.159262, 2.363988, 3.574621], [1.131716, 6.389881, 4.280458], [3.157703, 4.696795, 4.609918], [1.841585, 6.101496, 14.584678], [4.105711, 4.323027, 14.208965], [1.837551, 1.219387, 13.511974], [4.012088, 6.879627, 13.350086], [1.923017, 3.838036, 12.832762], [4.019994, 2.332782, 12.496507], [1.907369, 6.357351, 11.893034], [4.036269, 4.852524, 11.62131], [1.883189, 1.804877, 10.999574], [4.0245, 0.255037, 10.743663], [1.906096, 4.341687, 10.136713], [4.022543, 2.813809, 9.833528], [1.89892, 6.899059, 9.237962], [4.040614, 5.349638, 8.970116], [1.89026, 2.294432, 8.346235], [4.022951, 0.794437, 8.094241], [1.904781, 4.810043, 7.472667], [4.000681, 3.31693, 7.135291], [1.925478, 0.26992, 6.646406], [4.072444, 5.930469, 6.447136], [1.832993, 2.809181, 5.741274], [4.062497, 1.114823, 5.415213], [7.039241, 2.48093, 15.383575], [9.058799, 0.802008, 15.720357], [7.071497, 4.838185, 16.417009], [9.148033, 3.318873, 16.616338], [7.007321, 0.297055, 17.130289], [9.123085, 5.958262, 17.472224], [7.042992, 2.807149, 18.11458], [9.147571, 1.304225, 18.345992], [7.052915, 5.394331, 18.989966], [9.151681, 3.851678, 19.236984], [7.029915, 0.783439, 19.847636], [7.452763, 6.409521, 0.194595], [5.326205, 3.333246, 0.779652], [7.447108, 1.78795, 1.050813], [5.333208, 5.885739, 1.679046], [7.465201, 4.384758, 1.928278], [5.319332, 1.244615, 2.545828], [7.487145, 6.903853, 2.891327], [5.299822, 3.856239, 3.377349], [7.416858, 2.364383, 3.574424], [5.392275, 6.394557, 4.277916], [7.421217, 4.6976, 4.607385], [6.134432, 6.045455, 14.572372], [8.355287, 4.353007, 14.217712], [6.124552, 1.233999, 13.540908], [8.25173, 6.882686, 13.336621], [6.182682, 3.83834, 12.839159], [8.279396, 2.346858, 12.487599], [6.163802, 6.36116, 11.879359], [8.295257, 4.857505, 11.620496], [6.140722, 1.803982, 11.003657], [8.283966, 0.258877, 10.74042], [6.164277, 4.343251, 10.134452], [8.28231, 2.814829, 9.834879], [6.160724, 6.896587, 9.236019], [8.305237, 5.349945, 8.96851], [6.153142, 2.294935, 8.34754], [8.28467, 0.794562, 8.092772], [6.166198, 4.80987, 7.477243], [8.262279, 3.318764, 7.134357], [6.186685, 0.273267, 6.644227], [8.329325, 5.93105, 6.447289], [6.092572, 2.812525, 5.742255], [8.328224, 1.116039, 5.409151]]}}, {"cell": "clean (11-22) twin boundary", "k_mesh": [5, 5, 2], "energy_eV": -471251.61963105586, "stress_GPa": [[1.8758, 0.0, -0.0], [0.0, 1.0378, 0.0626], [-0.0, 0.0626, -0.0302]], "total_site_moment_bohr_magnetons": 0.0, "start_made_by": "relaxation in the learned potential PET-OMat", "start_angstrom": {"symbols": ["Ru", "Ru", "Ru", "Ru", "Ru", "Ru", "Ru", "Ru", "Ru", "Ru", "Ru", "Ru", "Ru", "Ru", "Ru", "Ru", "Ru", "Ru", "Ru", "Ru", "Ru", "Ru", "Ru", "Ru", "Ru", "Ru", "Ru", "Ru", "Ru", "Ru", "Ru", "Ru", "Ru", "Ru", "Ru", "Ru", "Ru", "Ru", "Ru", "Ru", "Ru", "Ru", "Ru", "Ru", "Ru", "Ru", "Ru", "Ru", "Ru", "Ru", "Ru", "Ru", "Ru", "Ru", "Ru", "Ru", "Ru", "Ru", "Ru", "Ru", "Ru", "Ru", "Ru", "Ru", "Ru", "Ru", "Ru", "Ru", "Ru", "Ru", "Ru", "Ru", "Ru", "Ru", "Ru", "Ru", "Ru", "Ru", "Ru", "Ru"], "cell": [[4.682946, 5.046903, -0.0], [-4.682946, 5.046903, -0.0], [0.0, -1.429956, 23.09771]], "positions": [[1.936356, 5.600171, 18.012226], [-1.932537, 3.076719, 18.012226], [-0.398132, -0.16113, 19.093845], [0.40195, 2.362321, 19.093845], [1.94678, 4.169196, 20.263036], [-1.942961, 1.645745, 20.263036], [-0.384989, 3.447389, 21.38852], [0.388808, 0.923937, 21.38852], [-2.73082, 2.715819, 22.542495], [2.734638, 5.239271, 22.542495], [-0.389347, 8.474634, 0.574299], [0.393165, 5.951182, 0.574299], [1.956483, 2.696162, 1.728274], [-1.952665, 5.219613, 1.728274], [-0.394693, 7.021257, 2.853759], [-4.284434, 4.497806, 2.853759], [-2.739604, 6.30468, 4.02295], [2.743423, 3.781229, 4.02295], [-0.405117, 5.590282, 5.104569], [0.408935, 8.113734, 5.104569], [-0.401537, 6.307587, 16.762403], [0.405355, 3.784136, 16.762403], [1.936608, 5.595296, 15.511534], [2.750156, 3.071845, 15.511534], [-0.398147, 4.881123, 14.43096], [0.401965, 2.357672, 14.43096], [1.9464, 4.161735, 13.259635], [-1.942581, 1.638284, 13.259635], [-0.386938, 3.440941, 12.138965], [0.390757, 5.964393, 12.138965], [1.954535, 2.702609, 10.977829], [2.73223, 5.22606, 10.977829], [-0.395073, 1.981815, 9.85716], [0.398891, 4.505266, 9.85716], [1.943326, 6.30933, 8.685835], [2.743438, 3.785878, 8.685835], [-0.404865, 5.595157, 7.605261], [0.408683, 3.071705, 7.605261], [1.939936, 4.882866, 6.354392], [-1.936118, 7.406317, 6.354392], [-2.74659, 5.600171, 18.012226], [2.750408, 3.076719, 18.012226], [-0.398132, 4.885773, 19.093845], [0.40195, 7.409224, 19.093845], [-2.736166, 4.169196, 20.263036], [-1.942961, 6.692647, 20.263036], [4.297956, 3.447389, 21.38852], [0.388808, 5.97084, 21.38852], [1.952126, 2.715819, 22.542495], [-1.948308, 5.239271, 22.542495], [-0.389347, 3.427731, 0.574299], [0.393165, 0.904279, 0.574299], [1.956483, 7.743064, 1.728274], [2.730281, 5.219613, 1.728274], [-0.394693, 1.974354, 2.853759], [0.398511, 4.497806, 2.853759], [1.943341, 6.30468, 4.02295], [-1.939523, 3.781229, 4.02295], [-0.405117, 0.54338, 5.104569], [0.408935, 3.066831, 5.104569], [-0.401537, 1.260684, 16.762403], [-4.277591, 3.784136, 16.762403], [-2.746338, 5.595296, 15.511534], [-1.93279, 3.071845, 15.511534], [-0.398147, -0.16578, 14.43096], [0.401965, 7.404574, 14.43096], [-2.736546, 4.161735, 13.259635], [-1.942581, 6.685187, 13.259635], [-0.386938, 8.487844, 12.138965], [0.390757, 0.91749, 12.138965], [-2.728411, 2.702609, 10.977829], [-1.950716, 5.22606, 10.977829], [-0.395073, 7.028718, 9.85716], [-4.284054, 4.505266, 9.85716], [-2.73962, 6.30933, 8.685835], [-1.939508, 3.785878, 8.685835], [-0.404865, 0.548254, 7.605261], [0.408683, 8.118608, 7.605261], [-2.743009, 4.882866, 6.354392], [-1.936118, 2.359414, 6.354392]]}, "relaxed_by_dft_angstrom": {"symbols": ["Ru", "Ru", "Ru", "Ru", "Ru", "Ru", "Ru", "Ru", "Ru", "Ru", "Ru", "Ru", "Ru", "Ru", "Ru", "Ru", "Ru", "Ru", "Ru", "Ru", "Ru", "Ru", "Ru", "Ru", "Ru", "Ru", "Ru", "Ru", "Ru", "Ru", "Ru", "Ru", "Ru", "Ru", "Ru", "Ru", "Ru", "Ru", "Ru", "Ru", "Ru", "Ru", "Ru", "Ru", "Ru", "Ru", "Ru", "Ru", "Ru", "Ru", "Ru", "Ru", "Ru", "Ru", "Ru", "Ru", "Ru", "Ru", "Ru", "Ru", "Ru", "Ru", "Ru", "Ru", "Ru", "Ru", "Ru", "Ru", "Ru", "Ru", "Ru", "Ru", "Ru", "Ru", "Ru", "Ru", "Ru", "Ru", "Ru", "Ru"], "cell": [[4.682946, 5.046903, 0.0], [-4.682946, 5.046903, 0.0], [0.0, -1.429956, 23.09771]], "positions": [[1.939258, 5.599033, 18.01309], [-1.93544, 3.075581, 18.01309], [-0.406529, -0.155664, 19.085657], [0.410347, 2.367787, 19.085657], [1.948109, 4.169616, 20.267463], [-1.94429, 1.646165, 20.267463], [-0.388038, 3.449269, 21.385978], [0.391856, 0.925818, 21.385978], [-2.73107, 2.711311, 22.546359], [2.734889, 5.234763, 22.546359], [-0.389597, 8.479142, 0.570435], [0.393416, 5.95569, 0.570435], [1.953435, 2.694281, 1.730817], [-1.949617, 5.217732, 1.730817], [-0.393364, 7.020837, 2.849332], [-4.285763, 4.497385, 2.849332], [-2.748002, 6.299214, 4.031138], [2.75182, 3.775763, 4.031138], [-0.402215, 5.59142, 5.103704], [0.406033, 8.114872, 5.103704], [-0.407131, 6.328487, 16.761617], [0.41095, 3.805036, 16.761617], [1.941139, 5.592477, 15.512982], [2.745625, 3.069026, 15.512982], [-0.407214, 4.881771, 14.439165], [0.411032, 2.35832, 14.439165], [1.949992, 4.158378, 13.253565], [-1.946174, 1.634926, 13.253565], [-0.389799, 3.446224, 12.144681], [0.393618, 5.969675, 12.144681], [1.951674, 2.697327, 10.972114], [2.735091, 5.220778, 10.972114], [-0.391481, 1.985172, 9.86323], [0.395299, 4.508624, 9.86323], [1.934259, 6.308682, 8.67763], [2.752505, 3.78523, 8.67763], [-0.400334, 5.597976, 7.603812], [0.404152, 3.074524, 7.603812], [1.934342, 4.861966, 6.355178], [-1.930523, 7.385417, 6.355178], [-2.743688, 5.599033, 18.01309], [2.747506, 3.075581, 18.01309], [-0.406529, 4.891239, 19.085657], [0.410347, 7.41469, 19.085657], [-2.734837, 4.169616, 20.267463], [-1.94429, 6.693068, 20.267463], [4.294908, 3.449269, 21.385978], [0.391856, 5.972721, 21.385978], [1.951876, 2.711311, 22.546359], [-1.948057, 5.234763, 22.546359], [-0.389597, 3.432239, 0.570435], [0.393416, 0.908787, 0.570435], [1.953435, 7.741184, 1.730817], [2.733329, 5.217732, 1.730817], [-0.393364, 1.973934, 2.849332], [0.397183, 4.497385, 2.849332], [1.934944, 6.299214, 4.031138], [-1.931126, 3.775763, 4.031138], [-0.402215, 0.544517, 5.103704], [0.406033, 3.067969, 5.103704], [-0.407131, 1.281584, 16.761617], [-4.271996, 3.805036, 16.761617], [-2.741807, 5.592477, 15.512982], [-1.937321, 3.069026, 15.512982], [-0.407214, -0.165132, 14.439165], [0.411032, 7.405223, 14.439165], [-2.732954, 4.158378, 13.253565], [-1.946174, 6.681829, 13.253565], [-0.389799, 8.493127, 12.144681], [0.393618, 0.922772, 12.144681], [-2.731272, 2.697327, 10.972114], [-1.947855, 5.220778, 10.972114], [-0.391481, 7.032075, 9.86323], [-4.287647, 4.508624, 9.86323], [-2.748687, 6.308682, 8.67763], [-1.930441, 3.78523, 8.67763], [-0.400334, 0.551073, 7.603812], [0.404152, 8.121427, 7.603812], [-2.748604, 4.861966, 6.355178], [-1.930523, 2.338514, 6.355178]]}}, {"cell": "(11-22) twin boundary with one Te", "site": "in place of one Ru, 0.1 Å from site 3, with like sites only 2.65 Å apart, 12 neighbours at 2.65–2.86 Å and the next at 3.72", "energy_from_the_grain_eV": -0.517, "k_mesh": [5, 5, 2], "energy_eV": -472354.62542832934, "stress_GPa": [[0.0562, -0.2093, 0.0137], [-0.2093, -0.9234, 0.0689], [0.0137, 0.0689, -1.7434]], "total_site_moment_bohr_magnetons": 0.0, "start_made_by": "relaxation in the learned potential PET-OMat", "start_angstrom": {"symbols": ["Ru", "Ru", "Ru", "Ru", "Ru", "Ru", "Ru", "Ru", "Ru", "Ru", "Ru", "Ru", "Ru", "Ru", "Ru", "Ru", "Ru", "Ru", "Ru", "Ru", "Ru", "Ru", "Ru", "Ru", "Ru", "Ru", "Ru", "Ru", "Ru", "Ru", "Ru", "Ru", "Ru", "Ru", "Ru", "Ru", "Ru", "Ru", "Ru", "Ru", "Ru", "Ru", "Ru", "Ru", "Ru", "Ru", "Ru", "Ru", "Ru", "Ru", "Ru", "Ru", "Ru", "Ru", "Ru", "Ru", "Ru", "Ru", "Ru", "Ru", "Ru", "Te", "Ru", "Ru", "Ru", "Ru", "Ru", "Ru", "Ru", "Ru", "Ru", "Ru", "Ru", "Ru", "Ru", "Ru", "Ru", "Ru", "Ru", "Ru"], "cell": [[4.682946, 5.046903, 0.0], [-4.682946, 5.046903, 0.0], [0.0, -1.429956, 23.09771]], "positions": [[1.947039, 5.594145, 18.030219], [-1.885258, 3.066712, 18.057957], [-0.419204, -0.133604, 19.134649], [0.416044, 2.365837, 19.101543], [1.949635, 4.174944, 20.296532], [-1.944861, 1.652453, 20.295886], [-0.386033, 3.453627, 21.412649], [0.396919, 0.932894, 21.415215], [-2.727497, 2.717915, 22.570159], [2.737692, 5.240788, 22.571436], [-0.386049, 8.483583, 0.590323], [0.398322, 5.961081, 0.587964], [1.956517, 2.698672, 1.746799], [-1.945937, 5.222952, 1.746391], [-0.390072, 7.024972, 2.860534], [-4.282134, 4.501313, 2.861329], [-2.744787, 6.303193, 4.039461], [2.755235, 3.77974, 4.039822], [-0.397692, 5.595293, 5.108627], [0.408633, 8.11843, 5.108588], [-0.428798, 6.274126, 16.765534], [0.412025, 3.802556, 16.765336], [1.94905, 5.586721, 15.506172], [2.668843, 3.055711, 15.493991], [-0.394504, 4.889757, 14.424005], [0.41522, 2.353777, 14.43259], [1.950768, 4.16176, 13.234134], [-1.94799, 1.639054, 13.235106], [-0.388273, 3.448812, 12.127613], [0.393349, 5.974919, 12.135556], [1.955109, 2.699437, 10.964269], [2.737256, 5.225247, 10.957315], [-0.387982, 1.989506, 9.853733], [0.399452, 4.511456, 9.85579], [1.937066, 6.31168, 8.671909], [2.755097, 3.787721, 8.672089], [-0.396496, 5.600805, 7.603115], [0.40738, 3.07717, 7.601005], [1.938102, 4.864634, 6.355893], [-1.927392, 7.387085, 6.356616], [-2.714497, 5.626243, 18.060882], [2.672792, 3.063763, 18.04086], [-0.393241, 4.901166, 19.110505], [0.423389, 7.389639, 19.157292], [-2.723912, 4.175601, 20.286236], [-1.936506, 6.701742, 20.297484], [4.297605, 3.460295, 21.416126], [0.392062, 5.980032, 21.405143], [1.955909, 2.714661, 22.563728], [-1.945625, 5.238777, 22.566985], [-0.385819, 3.438092, 0.589656], [0.396687, 0.914011, 0.588568], [1.956509, 7.746002, 1.746328], [2.735791, 5.221743, 1.745717], [-0.390558, 1.977622, 2.86138], [0.400689, 4.500613, 2.861701], [1.938162, 6.303085, 4.040017], [-1.92795, 3.780111, 4.040305], [-0.39792, 0.548085, 5.108329], [0.408528, 3.071424, 5.108566], [-0.400182, 1.312517, 16.766198], [-4.21651, 3.716275, 16.766745], [-2.713143, 5.619462, 15.474793], [-1.888433, 3.058845, 15.478851], [-0.420086, -0.146713, 14.401304], [0.422598, 7.377471, 14.376807], [-2.72294, 4.162469, 13.244635], [-1.939059, 6.688045, 13.23221], [-0.387576, 8.502924, 12.124362], [0.398193, 0.927556, 12.125766], [-2.728185, 2.702846, 10.957939], [-1.945815, 5.222971, 10.961686], [-0.388264, 7.034959, 9.853192], [-4.285071, 4.511392, 9.855125], [-2.74569, 6.311423, 8.671744], [-1.926818, 3.788632, 8.671839], [-0.396783, 0.553866, 7.602207], [0.407366, 8.124379, 7.601211], [-2.74496, 4.864747, 6.356801], [-1.927635, 2.340495, 6.356483]]}, "relaxed_by_dft_angstrom": {"symbols": ["Ru", "Ru", "Ru", "Ru", "Ru", "Ru", "Ru", "Ru", "Ru", "Ru", "Ru", "Ru", "Ru", "Ru", "Ru", "Ru", "Ru", "Ru", "Ru", "Ru", "Ru", "Ru", "Ru", "Ru", "Ru", "Ru", "Ru", "Ru", "Ru", "Ru", "Ru", "Ru", "Ru", "Ru", "Ru", "Ru", "Ru", "Ru", "Ru", "Ru", "Ru", "Ru", "Ru", "Ru", "Ru", "Ru", "Ru", "Ru", "Ru", "Ru", "Ru", "Ru", "Ru", "Ru", "Ru", "Ru", "Ru", "Ru", "Ru", "Ru", "Ru", "Te", "Ru", "Ru", "Ru", "Ru", "Ru", "Ru", "Ru", "Ru", "Ru", "Ru", "Ru", "Ru", "Ru", "Ru", "Ru", "Ru", "Ru", "Ru"], "cell": [[4.682946, 5.046903, 0.0], [-4.682946, 5.046903, 0.0], [0.0, -1.429956, 23.09771]], "positions": [[1.942854, 5.599265, 18.018324], [-1.881459, 3.069387, 18.061146], [-0.415954, -0.138661, 19.121854], [0.417208, 2.360492, 19.096792], [1.951756, 4.174749, 20.288837], [-1.9518, 1.652596, 20.292343], [-0.386583, 3.44973, 21.412935], [0.395364, 0.929876, 21.414403], [-2.727874, 2.722356, 22.569312], [2.738488, 5.240426, 22.566138], [-0.386346, 8.481629, 0.591825], [0.39868, 5.959841, 0.589359], [1.956507, 2.697452, 1.744364], [-1.946012, 5.223577, 1.744773], [-0.389327, 7.02602, 2.861241], [-4.282634, 4.50132, 2.860644], [-2.744846, 6.300346, 4.037369], [2.753609, 3.779054, 4.038693], [-0.399454, 5.593904, 5.111803], [0.408599, 8.11801, 5.109386], [-0.419261, 6.276225, 16.76722], [0.392458, 3.808989, 16.766187], [1.945826, 5.59157, 15.516352], [2.66842, 3.067957, 15.499996], [-0.392941, 4.883247, 14.416162], [0.417877, 2.351614, 14.43771], [1.953673, 4.162048, 13.24092], [-1.95203, 1.63989, 13.23712], [-0.388924, 3.444907, 12.127838], [0.39562, 5.970952, 12.138713], [1.953793, 2.698236, 10.968092], [2.737768, 5.226428, 10.961772], [-0.389138, 1.989903, 9.852512], [0.400469, 4.512197, 9.856533], [1.937206, 6.309543, 8.67493], [2.756325, 3.789447, 8.673904], [-0.397871, 5.599185, 7.603194], [0.406489, 3.076316, 7.601991], [1.938085, 4.864623, 6.358008], [-1.928535, 7.388909, 6.35745], [-2.703981, 5.624136, 18.065969], [2.669159, 3.076631, 18.035074], [-0.39199, 4.893303, 19.118739], [0.417158, 7.378419, 19.15953], [-2.724377, 4.174044, 20.286692], [-1.938112, 6.703782, 20.293939], [4.301554, 3.461434, 21.419289], [0.392816, 5.976473, 21.400907], [1.952954, 2.713856, 22.559953], [-1.946147, 5.244279, 22.564982], [-0.386608, 3.437711, 0.591236], [0.397109, 0.90961, 0.588684], [1.95643, 7.743611, 1.742998], [2.736382, 5.222331, 1.745665], [-0.390398, 1.977293, 2.860884], [0.399761, 4.498836, 2.862781], [1.937102, 6.303496, 4.038953], [-1.927114, 3.780247, 4.040958], [-0.399155, 0.548095, 5.108775], [0.409262, 3.069628, 5.10881], [-0.394738, 1.321773, 16.767075], [-4.218406, 3.726983, 16.767967], [-2.702702, 5.616422, 15.46809], [-1.8834, 3.06117, 15.473437], [-0.417519, -0.148173, 14.414979], [0.419102, 7.368404, 14.375581], [-2.722178, 4.161442, 13.243486], [-1.939061, 6.691784, 13.235224], [-0.384322, 8.503438, 12.120108], [0.396678, 0.925509, 12.125229], [-2.728597, 2.709326, 10.958514], [-1.945506, 5.230459, 10.963391], [-0.38784, 7.034155, 9.851997], [-4.284542, 4.509358, 9.854494], [-2.745765, 6.310917, 8.673755], [-1.928064, 3.788368, 8.673763], [-0.397769, 0.55207, 7.600396], [0.407873, 8.1225, 7.602821], [-2.744885, 4.865398, 6.357104], [-1.929353, 2.34207, 6.353184]]}}, {"cell": "(11-22) twin boundary with one Te", "site": "in place of one Ru, 0.0 Å from site 1, with like sites only 2.50 Å apart, 11 neighbours at 2.57–2.86 Å and the next at 3.61", "energy_from_the_grain_eV": -0.489, "k_mesh": [5, 5, 2], "energy_eV": -472354.59016092186, "stress_GPa": [[0.2324, 0.0539, -0.2523], [0.0539, -0.9079, 0.1515], [-0.2523, 0.1515, -2.0391]], "total_site_moment_bohr_magnetons": 0.0, "start_made_by": "relaxation in the learned potential PET-OMat", "start_angstrom": {"symbols": ["Ru", "Ru", "Ru", "Ru", "Ru", "Ru", "Ru", "Ru", "Ru", "Ru", "Ru", "Ru", "Ru", "Ru", "Ru", "Ru", "Ru", "Ru", "Ru", "Ru", "Ru", "Ru", "Ru", "Ru", "Ru", "Ru", "Ru", "Ru", "Ru", "Ru", "Ru", "Ru", "Ru", "Ru", "Ru", "Ru", "Ru", "Ru", "Ru", "Ru", "Ru", "Ru", "Ru", "Ru", "Ru", "Ru", "Ru", "Ru", "Ru", "Ru", "Ru", "Ru", "Ru", "Ru", "Ru", "Ru", "Ru", "Ru", "Ru", "Ru", "Ru", "Ru", "Ru", "Ru", "Ru", "Ru", "Ru", "Ru", "Ru", "Ru", "Ru", "Ru", "Ru", "Ru", "Ru", "Ru", "Te", "Ru", "Ru", "Ru"], "cell": [[4.682946, 5.046903, 0.0], [-4.682946, 5.046903, 0.0], [0.0, -1.429956, 23.09771]], "positions": [[1.942043, 5.600019, 18.02234], [-1.932015, 3.076841, 18.021715], [-0.404532, -0.15429, 19.091398], [0.41244, 2.368364, 19.09033], [1.947714, 4.170025, 20.269445], [-1.944063, 1.647164, 20.269346], [-0.390103, 3.450625, 21.384075], [0.389818, 0.926261, 21.385214], [-2.733821, 2.710887, 22.541666], [2.731478, 5.234075, 22.54179], [-0.394872, 8.478103, 0.562264], [0.388295, 5.955139, 0.564946], [1.946539, 2.694273, 1.720098], [-1.957083, 5.218183, 1.720588], [-0.400376, 7.01839, 2.83975], [-4.290343, 4.490131, 2.830304], [-2.756964, 6.296155, 4.022765], [2.733323, 3.762471, 4.012155], [-0.415041, 5.593212, 5.09253], [0.406916, 8.112924, 5.092934], [-0.4006, 6.330816, 16.774868], [0.416699, 3.805707, 16.773155], [1.950798, 5.591829, 15.528352], [2.754601, 3.069888, 15.527835], [-0.398468, 4.884149, 14.457218], [0.42059, 2.361127, 14.46079], [1.962462, 4.159875, 13.273221], [-1.933541, 1.633429, 13.276224], [-0.369955, 3.446484, 12.163845], [0.40705, 5.971716, 12.168966], [1.964048, 2.694879, 10.991338], [2.751448, 5.220532, 10.989844], [-0.39166, 2.035829, 9.945981], [0.41275, 4.524611, 9.894471], [1.918625, 6.327322, 8.717969], [2.746437, 3.768441, 8.691922], [-0.397705, 5.608749, 7.613089], [0.417115, 3.145749, 7.611425], [1.883431, 4.850681, 6.283375], [-1.931413, 7.397368, 6.354953], [-2.740842, 5.600242, 18.022143], [2.751151, 3.077023, 18.021441], [-0.404605, 4.892519, 19.091657], [0.412103, 7.414896, 19.090398], [-2.735707, 4.17009, 20.26955], [-1.944457, 6.69361, 20.26972], [4.292713, 3.449377, 21.384309], [0.39048, 5.973254, 21.384914], [1.947572, 2.710842, 22.541849], [-1.951518, 5.234396, 22.541577], [-0.395165, 3.432091, 0.562938], [0.388427, 0.907856, 0.561325], [1.94668, 7.742348, 1.717989], [2.72539, 5.215625, 1.717812], [-0.396828, 1.970431, 2.833627], [0.388078, 4.493084, 2.837816], [1.929763, 6.292312, 4.02059], [-1.938194, 3.773469, 4.002896], [-0.419096, 0.531909, 5.042305], [0.384792, 3.067995, 5.091628], [-0.401063, 1.282897, 16.775249], [-4.265547, 3.806369, 16.773959], [-2.731167, 5.594356, 15.527304], [-1.927644, 3.069585, 15.527506], [-0.395488, -0.164018, 14.457337], [0.42152, 7.405215, 14.460421], [-2.720023, 4.158435, 13.277642], [-1.9349, 6.683944, 13.267905], [-0.380809, 8.492723, 12.178645], [0.407974, 0.917938, 12.177088], [-2.713463, 2.692457, 10.999436], [-1.930314, 5.217561, 10.999328], [-0.384328, 7.042755, 9.871075], [-4.256793, 4.485387, 9.926773], [-2.672854, 6.322995, 8.714605], [-1.916392, 3.795177, 8.689713], [-0.351834, 0.591391, 7.604983], [0.452207, 8.07695, 7.618592], [-2.704785, 4.866989, 6.319942], [-1.970203, 2.363529, 6.31507]]}, "relaxed_by_dft_angstrom": {"symbols": ["Ru", "Ru", "Ru", "Ru", "Ru", "Ru", "Ru", "Ru", "Ru", "Ru", "Ru", "Ru", "Ru", "Ru", "Ru", "Ru", "Ru", "Ru", "Ru", "Ru", "Ru", "Ru", "Ru", "Ru", "Ru", "Ru", "Ru", "Ru", "Ru", "Ru", "Ru", "Ru", "Ru", "Ru", "Ru", "Ru", "Ru", "Ru", "Ru", "Ru", "Ru", "Ru", "Ru", "Ru", "Ru", "Ru", "Ru", "Ru", "Ru", "Ru", "Ru", "Ru", "Ru", "Ru", "Ru", "Ru", "Ru", "Ru", "Ru", "Ru", "Ru", "Ru", "Ru", "Ru", "Ru", "Ru", "Ru", "Ru", "Ru", "Ru", "Ru", "Ru", "Ru", "Ru", "Ru", "Ru", "Te", "Ru", "Ru", "Ru"], "cell": [[4.682946, 5.046903, 0.0], [-4.682946, 5.046903, 0.0], [0.0, -1.429956, 23.09771]], "positions": [[1.943284, 5.598883, 18.020595], [-1.93251, 3.075983, 18.022389], [-0.40469, -0.154185, 19.091573], [0.413102, 2.369091, 19.090576], [1.94988, 4.170442, 20.268277], [-1.945353, 1.648289, 20.268353], [-0.388861, 3.452084, 21.381204], [0.390634, 0.927935, 21.385001], [-2.733057, 2.713395, 22.540904], [2.732974, 5.23475, 22.53958], [-0.3936, 8.480737, 0.558386], [0.390128, 5.959451, 0.564295], [1.949092, 2.697262, 1.715883], [-1.955667, 5.220742, 1.716106], [-0.402004, 7.024857, 2.836835], [-4.289269, 4.494252, 2.830314], [-2.748307, 6.304203, 4.016562], [2.7306, 3.764223, 4.000329], [-0.416225, 5.588472, 5.087669], [0.406814, 8.110578, 5.093777], [-0.39923, 6.329749, 16.775336], [0.414159, 3.804912, 16.775315], [1.950633, 5.589506, 15.530418], [2.754876, 3.06808, 15.52742], [-0.399868, 4.880212, 14.458964], [0.420488, 2.359465, 14.462392], [1.960277, 4.152085, 13.277789], [-1.931607, 1.626554, 13.281092], [-0.369467, 3.445644, 12.156915], [0.406843, 5.967486, 12.171572], [1.961145, 2.688442, 10.999042], [2.748655, 5.220834, 11.000486], [-0.396987, 2.023909, 9.950481], [0.413126, 4.522413, 9.895974], [1.924423, 6.319723, 8.727367], [2.743677, 3.751931, 8.701462], [-0.39632, 5.602746, 7.602386], [0.421782, 3.146479, 7.60608], [1.899455, 4.864329, 6.280583], [-1.917049, 7.403715, 6.356882], [-2.740677, 5.599819, 18.020488], [2.750848, 3.076192, 18.020718], [-0.405074, 4.891151, 19.092525], [0.411869, 7.413558, 19.0904], [-2.73478, 4.171878, 20.268647], [-1.944896, 6.693482, 20.26781], [4.294399, 3.450914, 21.38387], [0.392503, 5.973891, 21.383661], [1.94693, 2.712776, 22.53979], [-1.949707, 5.235727, 22.53938], [-0.393325, 3.432324, 0.558878], [0.391155, 0.909899, 0.561706], [1.947578, 7.746672, 1.713566], [2.725854, 5.217896, 1.718594], [-0.396035, 1.970401, 2.830016], [0.388157, 4.49662, 2.837329], [1.928556, 6.302213, 4.020145], [-1.937817, 3.775828, 3.99596], [-0.433237, 0.53866, 5.034385], [0.383804, 3.075568, 5.091947], [-0.400598, 1.281794, 16.774682], [-4.266288, 3.804183, 16.777089], [-2.73246, 5.591327, 15.528], [-1.927973, 3.069445, 15.527613], [-0.397574, -0.161986, 14.460132], [0.419831, 7.404079, 14.464932], [-2.72007, 4.155783, 13.278507], [-1.935733, 6.683704, 13.269563], [-0.383292, 8.484327, 12.183438], [0.40649, 0.908356, 12.185599], [-2.709924, 2.683281, 11.008298], [-1.931746, 5.214085, 11.002143], [-0.38369, 7.035047, 9.869312], [-4.262702, 4.47896, 9.93001], [-2.67065, 6.322566, 8.716745], [-1.918878, 3.795811, 8.687738], [-0.362278, 0.586953, 7.60025], [0.457909, 8.069026, 7.631995], [-2.719803, 4.888845, 6.310445], [-1.975756, 2.393421, 6.32068]]}}, {"cell": "(11-22) twin boundary with one Te", "site": "in place of one Ru, 0.0 Å from site 2, with like sites only 2.65 Å apart, 12 neighbours at 2.68–2.81 Å and the next at 3.73", "energy_from_the_grain_eV": -0.064, "k_mesh": [5, 5, 2], "energy_eV": -472354.1617599377, "stress_GPa": [[0.2196, -0.0056, -0.0336], [-0.0056, -0.8753, 0.2594], [-0.0336, 0.2594, -2.1649]], "total_site_moment_bohr_magnetons": 0.0, "start_made_by": "relaxation in the learned potential PET-OMat", "start_angstrom": {"symbols": ["Ru", "Ru", "Ru", "Ru", "Ru", "Ru", "Ru", "Ru", "Ru", "Ru", "Ru", "Ru", "Ru", "Ru", "Ru", "Ru", "Ru", "Ru", "Ru", "Ru", "Ru", "Ru", "Ru", "Ru", "Ru", "Ru", "Ru", "Ru", "Ru", "Ru", "Ru", "Ru", "Ru", "Ru", "Ru", "Ru", "Ru", "Ru", "Ru", "Ru", "Ru", "Ru", "Ru", "Ru", "Ru", "Ru", "Ru", "Ru", "Ru", "Ru", "Ru", "Ru", "Ru", "Ru", "Ru", "Ru", "Ru", "Ru", "Ru", "Ru", "Ru", "Ru", "Ru", "Ru", "Te", "Ru", "Ru", "Ru", "Ru", "Ru", "Ru", "Ru", "Ru", "Ru", "Ru", "Ru", "Ru", "Ru", "Ru", "Ru"], "cell": [[4.682946, 5.046903, 0.0], [-4.682946, 5.046903, 0.0], [0.0, -1.429956, 23.09771]], "positions": [[1.950058, 5.600096, 18.040579], [-1.931688, 3.087145, 18.038829], [-0.403464, -0.151075, 19.118014], [0.414599, 2.371165, 19.115285], [1.953335, 4.172482, 20.287986], [-1.940474, 1.654428, 20.290375], [-0.382358, 3.454281, 21.40574], [0.395649, 0.929873, 21.407348], [-2.726289, 2.71525, 22.562298], [2.740268, 5.238425, 22.561518], [-0.384761, 8.483209, 0.583147], [0.39853, 5.959032, 0.583688], [1.957829, 2.698864, 1.739765], [-1.944972, 5.222174, 1.739602], [-0.389357, 7.02512, 2.854901], [-4.280761, 4.50137, 2.853923], [-2.743803, 6.303826, 4.03295], [2.756007, 3.780689, 4.032389], [-0.39626, 5.596489, 5.100696], [0.410126, 8.119523, 5.101138], [-0.411894, 6.321711, 16.753692], [0.404701, 3.801484, 16.790206], [1.889205, 5.606327, 15.563164], [2.694281, 3.010055, 15.54079], [-0.407438, 4.881146, 14.439428], [0.432389, 2.404969, 14.442079], [1.914393, 4.131443, 13.20976], [-1.977427, 1.659986, 13.223105], [-0.395274, 3.443841, 12.147845], [0.392341, 5.967849, 12.129684], [1.962723, 2.708497, 10.950347], [2.737401, 5.227569, 10.960829], [-0.392552, 1.993139, 9.835411], [0.39889, 4.512191, 9.849546], [1.938762, 6.313076, 8.664688], [2.756582, 3.791881, 8.661984], [-0.396438, 5.600989, 7.59582], [0.408598, 3.080418, 7.592553], [1.939261, 4.866936, 6.348195], [-1.925552, 7.388327, 6.349374], [-2.745575, 5.608651, 18.046701], [2.767451, 3.080251, 18.03597], [-0.40098, 4.892763, 19.117497], [0.412157, 7.418241, 19.107381], [-2.729963, 4.176644, 20.290299], [-1.937673, 6.697704, 20.287811], [4.299883, 3.451189, 21.409503], [0.398274, 5.976091, 21.407518], [1.956672, 2.71544, 22.562383], [-1.943044, 5.23988, 22.562807], [-0.385334, 3.436102, 0.584052], [0.398872, 0.913008, 0.583522], [1.958077, 7.745303, 1.739983], [2.738446, 5.221885, 1.740033], [-0.388872, 1.978341, 2.854513], [0.402097, 4.502067, 2.853908], [1.939573, 6.304132, 4.032665], [-1.926352, 3.780747, 4.033124], [-0.396631, 0.549194, 5.099893], [0.409666, 3.072722, 5.101356], [-0.40096, 1.302983, 16.857453], [-4.240312, 3.760878, 16.853436], [-2.682709, 5.560913, 15.54864], [-1.925451, 3.053094, 15.511951], [-0.407068, -0.168487, 14.467143], [0.416932, 7.359682, 14.445204], [-2.679549, 4.151821, 13.222086], [-1.946535, 6.670965, 13.246165], [-0.403051, 8.465993, 12.078801], [0.413751, 0.950017, 12.081508], [-2.732487, 2.704893, 10.950772], [-1.942478, 5.227048, 10.948819], [-0.383663, 7.040983, 9.852801], [-4.283322, 4.5197, 9.839126], [-2.744078, 6.314475, 8.658444], [-1.92706, 3.788301, 8.668728], [-0.394953, 0.555552, 7.593173], [0.408144, 8.123617, 7.591981], [-2.743432, 4.865538, 6.349394], [-1.926729, 2.34162, 6.348344]]}, "relaxed_by_dft_angstrom": {"symbols": ["Ru", "Ru", "Ru", "Ru", "Ru", "Ru", "Ru", "Ru", "Ru", "Ru", "Ru", "Ru", "Ru", "Ru", "Ru", "Ru", "Ru", "Ru", "Ru", "Ru", "Ru", "Ru", "Ru", "Ru", "Ru", "Ru", "Ru", "Ru", "Ru", "Ru", "Ru", "Ru", "Ru", "Ru", "Ru", "Ru", "Ru", "Ru", "Ru", "Ru", "Ru", "Ru", "Ru", "Ru", "Ru", "Ru", "Ru", "Ru", "Ru", "Ru", "Ru", "Ru", "Ru", "Ru", "Ru", "Ru", "Ru", "Ru", "Ru", "Ru", "Ru", "Ru", "Ru", "Ru", "Te", "Ru", "Ru", "Ru", "Ru", "Ru", "Ru", "Ru", "Ru", "Ru", "Ru", "Ru", "Ru", "Ru", "Ru", "Ru"], "cell": [[4.682946, 5.046903, 0.0], [-4.682946, 5.046903, 0.0], [0.0, -1.429956, 23.09771]], "positions": [[1.954294, 5.594162, 18.051317], [-1.931232, 3.084081, 18.044618], [-0.402406, -0.158408, 19.113882], [0.411268, 2.366298, 19.109582], [1.950933, 4.163196, 20.288466], [-1.940692, 1.648507, 20.296583], [-0.381927, 3.452703, 21.405921], [0.397455, 0.92525, 21.405037], [-2.725937, 2.711182, 22.561833], [2.739303, 5.236659, 22.561602], [-0.385693, 8.481065, 0.582375], [0.398638, 5.958632, 0.58409], [1.957106, 2.69897, 1.740284], [-1.944965, 5.220953, 1.739966], [-0.38866, 7.025396, 2.856285], [-4.281624, 4.502324, 2.853047], [-2.744227, 6.3041, 4.032811], [2.756263, 3.780243, 4.030023], [-0.396203, 5.598861, 5.101722], [0.4096, 8.123252, 5.101106], [-0.406308, 6.320887, 16.754586], [0.411807, 3.797829, 16.790777], [1.890298, 5.617892, 15.571993], [2.704828, 3.010577, 15.529468], [-0.409316, 4.875732, 14.441307], [0.432006, 2.406553, 14.438839], [1.919363, 4.143862, 13.21125], [-1.966576, 1.666025, 13.220471], [-0.38722, 3.436424, 12.146105], [0.391832, 5.968085, 12.122154], [1.962866, 2.720073, 10.949752], [2.736056, 5.2302, 10.955276], [-0.397161, 1.999925, 9.83148], [0.398628, 4.514631, 9.846129], [1.936617, 6.318989, 8.663833], [2.756733, 3.798048, 8.657373], [-0.402424, 5.600241, 7.59682], [0.407619, 3.080955, 7.589563], [1.938798, 4.868643, 6.345946], [-1.927255, 7.390435, 6.349847], [-2.741419, 5.601284, 18.046428], [2.763088, 3.067464, 18.040411], [-0.400561, 4.887985, 19.123503], [0.414421, 7.417567, 19.10719], [-2.729401, 4.172264, 20.295166], [-1.937863, 6.689471, 20.28959], [4.299084, 3.451673, 21.410791], [0.399282, 5.973212, 21.409074], [1.956516, 2.713864, 22.562947], [-1.943567, 5.238371, 22.564562], [-0.385882, 3.435011, 0.583947], [0.399187, 0.910889, 0.58421], [1.957275, 7.745401, 1.740378], [2.737767, 5.220459, 1.741241], [-0.388234, 1.978914, 2.854025], [0.400919, 4.502183, 2.854346], [1.938247, 6.303949, 4.033031], [-1.926335, 3.780958, 4.032579], [-0.399813, 0.549965, 5.098016], [0.408271, 3.07375, 5.101743], [-0.399398, 1.296986, 16.854125], [-4.257404, 3.763265, 16.850345], [-2.688314, 5.565448, 15.551662], [-1.924744, 3.058572, 15.525255], [-0.391439, -0.164792, 14.457523], [0.418949, 7.349872, 14.449217], [-2.683965, 4.16217, 13.230096], [-1.945136, 6.673347, 13.247251], [-0.39924, 8.470667, 12.077121], [0.408799, 0.951991, 12.071018], [-2.735907, 2.712022, 10.95005], [-1.941348, 5.23131, 10.954168], [-0.384305, 7.037759, 9.855286], [-4.287703, 4.526452, 9.832322], [-2.745044, 6.315035, 8.659809], [-1.926939, 3.785528, 8.673845], [-0.394799, 0.553697, 7.589482], [0.404597, 8.123679, 7.587354], [-2.743862, 4.86824, 6.35171], [-1.929366, 2.344827, 6.349222]]}}, {"cell": "clean Σ7(0001) twist boundary", "k_mesh": [5, 5, 1], "energy_eV": -494812.4085025816, "stress_GPa": [[0.6578, 0.0154, 0.0758], [0.0154, 0.58, 0.4806], [0.0758, 0.4806, -0.583]], "total_site_moment_bohr_magnetons": 0.0, "start_made_by": "relaxation in the learned potential PET-OMat", "start_angstrom": {"symbols": ["Ru", "Ru", "Ru", "Ru", "Ru", "Ru", "Ru", "Ru", "Ru", "Ru", "Ru", "Ru", "Ru", "Ru", "Ru", "Ru", "Ru", "Ru", "Ru", "Ru", "Ru", "Ru", "Ru", "Ru", "Ru", "Ru", "Ru", "Ru", "Ru", "Ru", "Ru", "Ru", "Ru", "Ru", "Ru", "Ru", "Ru", "Ru", "Ru", "Ru", "Ru", "Ru", "Ru", "Ru", "Ru", "Ru", "Ru", "Ru", "Ru", "Ru", "Ru", "Ru", "Ru", "Ru", "Ru", "Ru", "Ru", "Ru", "Ru", "Ru", "Ru", "Ru", "Ru", "Ru", "Ru", "Ru", "Ru", "Ru", "Ru", "Ru", "Ru", "Ru", "Ru", "Ru", "Ru", "Ru", "Ru", "Ru", "Ru", "Ru", "Ru", "Ru", "Ru", "Ru"], "cell": [[6.75925, 2.341473, 0.0], [1.35185, 7.024419, 0.0], [0.225308, 2.809767, 25.827049]], "positions": [[0.902868, 3.211576, 22.634739], [6.273424, 4.771866, 20.570507], [2.272997, 5.568204, 22.641307], [0.995891, 4.755861, 20.528429], [3.634771, 7.895809, 22.659712], [2.262351, 7.191777, 20.583], [4.953037, 10.230827, 22.644286], [3.587868, 9.466134, 20.482817], [4.951775, 5.563034, 22.679891], [3.578474, 4.743721, 20.551294], [6.321469, 7.865378, 22.657082], [4.992962, 7.099325, 20.512741], [7.659033, 10.244788, 22.645814], [6.302421, 9.418321, 20.603267], [0.686711, 0.401295, 1.081702], [7.665914, 11.79725, 24.779835], [2.037118, 2.747386, 1.080806], [0.915997, 4.772589, 24.774962], [3.38613, 5.085299, 1.077103], [2.259016, 7.119687, 24.779676], [4.741876, 7.427949, 1.081066], [3.609691, 9.457248, 24.762253], [4.742724, 2.742212, 1.099537], [3.611227, 4.769961, 24.778631], [6.094287, 5.078427, 1.082655], [4.96678, 7.113478, 24.78574], [7.437415, 7.425723, 1.085965], [6.316775, 9.451075, 24.780367], [2.073836, 7.429092, 5.292091], [7.447708, 8.988986, 3.225661], [2.058842, 2.777042, 5.256673], [0.695641, 1.953935, 3.215358], [3.355308, 5.101786, 5.345286], [2.030174, 4.332796, 3.208727], [4.771797, 7.448068, 5.310386], [3.399852, 6.637977, 3.18046], [4.764372, 2.740607, 5.386003], [3.401707, 1.964692, 3.215275], [6.095573, 5.000514, 5.281654], [4.718445, 4.304192, 3.206577], [7.356886, 7.44464, 5.325313], [6.078654, 6.628881, 3.219114], [1.527866, 5.028132, 16.110754], [6.664718, 7.181141, 18.223745], [4.035603, 4.066397, 16.116173], [2.498455, 3.848061, 18.25843], [7.931295, 10.066205, 16.132493], [6.378504, 9.893301, 18.171444], [3.668701, 6.715937, 16.137154], [2.118374, 6.446765, 18.192878], [6.184978, 5.710265, 16.138042], [4.672639, 5.524188, 18.300774], [3.288831, 9.412189, 16.096887], [0.430285, 2.116533, 18.216664], [5.777623, 8.407314, 16.131516], [4.251338, 8.155354, 18.227038], [1.547048, 5.052375, 11.862162], [6.749485, 7.171768, 13.999498], [4.0543, 4.053639, 11.860983], [2.508498, 3.827598, 13.985798], [7.913766, 10.072383, 11.869683], [6.371462, 9.851587, 13.999765], [3.662779, 6.722991, 11.852136], [2.12053, 6.497933, 13.99763], [6.176185, 5.726581, 11.863688], [4.634583, 5.501326, 14.008517], [1.924368, 2.37216, 11.861516], [0.383234, 2.151433, 13.992624], [5.788143, 8.395804, 11.874574], [4.242523, 8.169536, 14.001038], [1.635983, 5.043784, 7.643166], [6.769664, 7.19568, 9.746989], [4.04586, 4.058929, 7.639888], [2.518893, 3.815795, 9.731402], [7.87046, 10.105978, 7.635613], [5.010824, 2.811502, 9.765272], [3.630803, 6.701983, 7.554616], [2.112703, 6.516207, 9.725546], [6.170389, 5.782035, 7.66414], [4.627182, 5.50647, 9.725727], [1.912656, 2.330351, 7.690208], [0.361871, 2.15711, 9.729363], [5.796156, 8.373907, 7.608014], [4.259148, 8.157594, 9.742872]]}, "relaxed_by_dft_angstrom": {"symbols": ["Ru", "Ru", "Ru", "Ru", "Ru", "Ru", "Ru", "Ru", "Ru", "Ru", "Ru", "Ru", "Ru", "Ru", "Ru", "Ru", "Ru", "Ru", "Ru", "Ru", "Ru", "Ru", "Ru", "Ru", "Ru", "Ru", "Ru", "Ru", "Ru", "Ru", "Ru", "Ru", "Ru", "Ru", "Ru", "Ru", "Ru", "Ru", "Ru", "Ru", "Ru", "Ru", "Ru", "Ru", "Ru", "Ru", "Ru", "Ru", "Ru", "Ru", "Ru", "Ru", "Ru", "Ru", "Ru", "Ru", "Ru", "Ru", "Ru", "Ru", "Ru", "Ru", "Ru", "Ru", "Ru", "Ru", "Ru", "Ru", "Ru", "Ru", "Ru", "Ru", "Ru", "Ru", "Ru", "Ru", "Ru", "Ru", "Ru", "Ru", "Ru", "Ru", "Ru", "Ru"], "cell": [[6.75925, 2.341473, 0.0], [1.35185, 7.024419, 0.0], [0.225308, 2.809767, 25.827049]], "positions": [[0.908792, 3.205476, 22.630252], [6.289533, 4.764894, 20.567296], [2.272858, 5.557547, 22.635755], [0.986373, 4.737231, 20.539075], [3.629604, 7.889319, 22.662644], [2.272736, 7.161603, 20.574546], [4.957556, 10.221301, 22.638516], [3.597254, 9.46409, 20.501941], [4.958827, 5.553173, 22.67764], [3.583399, 4.739599, 20.54551], [6.322589, 7.866634, 22.65319], [4.987436, 7.086538, 20.51908], [7.662405, 10.235023, 22.640287], [6.300674, 9.409823, 20.586335], [0.688528, 0.401273, 1.095444], [7.66629, 11.79822, 24.766783], [2.039298, 2.750667, 1.087625], [0.918363, 4.769259, 24.771678], [3.388663, 5.08893, 1.098839], [2.262864, 7.117142, 24.771539], [4.740085, 7.43395, 1.097937], [3.609862, 9.453592, 24.751876], [4.745325, 2.746498, 1.110454], [3.615456, 4.765013, 24.762643], [6.093595, 5.081548, 1.091955], [4.967098, 7.110065, 24.763826], [7.437149, 7.429977, 1.088748], [6.317033, 9.448626, 24.774463], [2.062757, 7.436791, 5.297872], [7.445714, 8.995305, 3.231039], [2.064392, 2.788939, 5.275507], [0.695929, 1.963811, 3.220875], [3.366294, 5.114991, 5.339251], [2.032436, 4.332841, 3.21257], [4.76922, 7.453279, 5.315918], [3.395908, 6.647746, 3.182224], [4.759841, 2.743291, 5.36512], [3.399234, 1.97564, 3.221279], [6.088373, 5.031912, 5.288662], [4.727035, 4.310366, 3.203161], [7.369325, 7.462649, 5.316503], [6.082201, 6.64078, 3.224191], [1.530126, 5.043136, 16.115482], [6.673588, 7.184978, 18.225622], [4.039669, 4.070057, 16.118487], [2.489797, 3.851593, 18.252466], [7.925754, 10.073951, 16.134712], [6.375124, 9.906801, 18.189666], [3.66809, 6.725406, 16.140739], [2.125283, 6.468551, 18.201953], [6.18271, 5.722132, 16.143165], [4.661313, 5.544233, 18.273199], [3.285354, 9.416169, 16.100107], [0.416734, 2.141605, 18.21412], [5.780229, 8.416187, 16.133762], [4.257736, 8.169572, 18.232619], [1.549224, 5.049625, 11.85374], [6.744457, 7.173854, 14.006943], [4.054473, 4.050647, 11.844917], [2.507241, 3.82872, 14.003605], [7.910844, 10.067573, 11.860994], [6.368734, 9.854477, 14.011397], [3.661501, 6.720672, 11.840802], [2.120823, 6.497823, 14.005657], [6.172593, 5.725614, 11.855891], [4.633011, 5.502563, 14.019895], [1.923936, 2.368489, 11.849815], [0.383732, 2.155296, 13.99988], [5.786143, 8.393932, 11.855855], [4.23963, 8.171379, 14.016644], [1.622238, 5.03875, 7.640122], [6.764555, 7.179211, 9.741753], [4.036976, 4.044691, 7.632622], [2.513121, 3.805672, 9.728886], [7.878681, 10.081303, 7.640669], [5.010843, 2.807336, 9.762901], [3.637635, 6.68282, 7.584277], [2.112224, 6.502581, 9.719521], [6.159208, 5.759993, 7.656279], [4.624528, 5.495915, 9.721134], [1.912095, 2.314523, 7.671173], [0.364678, 2.149043, 9.725783], [5.803502, 8.370088, 7.613211], [4.252063, 8.153317, 9.739669]]}}, {"cell": "Σ7(0001) twist boundary with one Te", "site": "in place of one Ru, with the grains slid, 10 neighbours at 2.54–2.83 Å and the next at 3.49", "energy_from_the_grain_eV": -1.018, "k_mesh": [5, 5, 1], "energy_eV": -495915.9023766633, "stress_GPa": [[-1.1633, -0.0063, 0.0845], [-0.0063, -1.1672, 0.0705], [0.0845, 0.0705, -2.8487]], "total_site_moment_bohr_magnetons": 0.0, "start_made_by": "relaxation in the learned potential PET-OMat", "start_angstrom": {"symbols": ["Ru", "Ru", "Ru", "Ru", "Ru", "Ru", "Ru", "Ru", "Ru", "Ru", "Ru", "Ru", "Ru", "Ru", "Ru", "Ru", "Ru", "Ru", "Ru", "Ru", "Ru", "Ru", "Ru", "Ru", "Ru", "Ru", "Ru", "Ru", "Ru", "Ru", "Ru", "Ru", "Ru", "Ru", "Ru", "Ru", "Ru", "Ru", "Ru", "Ru", "Ru", "Ru", "Ru", "Ru", "Ru", "Ru", "Ru", "Ru", "Ru", "Ru", "Ru", "Te", "Ru", "Ru", "Ru", "Ru", "Ru", "Ru", "Ru", "Ru", "Ru", "Ru", "Ru", "Ru", "Ru", "Ru", "Ru", "Ru", "Ru", "Ru", "Ru", "Ru", "Ru", "Ru", "Ru", "Ru", "Ru", "Ru", "Ru", "Ru", "Ru", "Ru", "Ru", "Ru"], "cell": [[6.75925, 2.341473, 0.0], [1.35185, 7.024419, 0.0], [0.225308, 2.809767, 25.827049]], "positions": [[1.41287, 3.498583, 22.674078], [6.805793, 5.162085, 20.569259], [2.717793, 5.857685, 22.684599], [1.354863, 5.040532, 20.562261], [4.068961, 8.200817, 22.698042], [2.699141, 7.358861, 20.544239], [5.460319, 10.503571, 22.681767], [4.166421, 9.723621, 20.566812], [5.466607, 5.869903, 22.690725], [4.093756, 5.0677, 20.711263], [6.802036, 8.204566, 22.665926], [5.424956, 7.424243, 20.607396], [8.170952, 10.552068, 22.672661], [6.848884, 9.745729, 20.559596], [1.171497, 0.707628, 1.109455], [8.153264, 12.109729, 24.791634], [2.521481, 3.056081, 1.11185], [1.393268, 5.072788, 24.786484], [3.87869, 5.391915, 1.139254], [2.74629, 7.4188, 24.799455], [5.225333, 7.733354, 1.117412], [4.09995, 9.756697, 24.796743], [5.221206, 3.057814, 1.113456], [4.099803, 5.073387, 24.792589], [6.579095, 5.397187, 1.106937], [5.445995, 7.423928, 24.777749], [7.928497, 7.742092, 1.107248], [6.808768, 9.762169, 24.792881], [2.496407, 7.717975, 5.355901], [7.921856, 9.327236, 3.216567], [2.537954, 3.072699, 5.338909], [1.173813, 2.264406, 3.203155], [3.912127, 5.361747, 5.386282], [2.529599, 4.616772, 3.24039], [5.21518, 7.690391, 5.269195], [3.84908, 6.951088, 3.218622], [5.132267, 3.076956, 5.294203], [3.85611, 2.275357, 3.23555], [6.631744, 5.44, 5.321078], [5.247605, 4.625051, 3.232467], [7.962601, 7.801867, 5.281298], [6.599042, 6.961098, 3.236439], [1.07655, 4.781934, 16.097119], [6.371781, 6.895001, 18.259093], [3.546275, 3.70038, 16.065231], [1.916042, 3.479091, 18.243474], [7.404236, 9.766935, 16.1041], [5.852691, 9.487425, 18.246703], [3.152716, 6.471807, 16.057877], [1.579927, 6.274538, 18.26436], [5.751894, 5.428025, 16.066757], [4.151713, 5.235792, 18.151577], [2.79715, 9.093586, 16.110713], [-0.010518, 1.779944, 18.246351], [5.323485, 8.072108, 16.112646], [3.799408, 8.011198, 18.295754], [1.062366, 4.738882, 11.842418], [6.278929, 6.870121, 13.975488], [3.573465, 3.739746, 11.846356], [2.015714, 3.517335, 13.990222], [7.433956, 9.757787, 11.837399], [5.884764, 9.531832, 13.982918], [3.183034, 6.419452, 11.841646], [1.631482, 6.200775, 13.975593], [5.688266, 5.413833, 11.845659], [4.150641, 5.192913, 14.005977], [1.442853, 2.066387, 11.825571], [-0.093755, 1.841412, 13.978216], [5.307501, 8.090208, 11.8334], [3.766598, 7.87769, 13.990038], [1.016355, 4.664309, 7.660002], [6.257892, 6.842947, 9.719291], [3.597221, 3.73642, 7.591738], [2.041271, 3.501362, 9.734284], [7.528415, 9.723496, 7.616535], [4.551083, 2.538199, 9.732579], [3.168644, 6.440328, 7.664956], [1.643763, 6.163404, 9.714669], [5.644822, 5.407645, 7.64617], [4.131031, 5.179034, 9.754065], [1.419587, 2.058827, 7.549605], [-0.101282, 1.84244, 9.709581], [5.315357, 8.127144, 7.694001], [3.745959, 7.873435, 9.720088]]}, "relaxed_by_dft_angstrom": {"symbols": ["Ru", "Ru", "Ru", "Ru", "Ru", "Ru", "Ru", "Ru", "Ru", "Ru", "Ru", "Ru", "Ru", "Ru", "Ru", "Ru", "Ru", "Ru", "Ru", "Ru", "Ru", "Ru", "Ru", "Ru", "Ru", "Ru", "Ru", "Ru", "Ru", "Ru", "Ru", "Ru", "Ru", "Ru", "Ru", "Ru", "Ru", "Ru", "Ru", "Ru", "Ru", "Ru", "Ru", "Ru", "Ru", "Ru", "Ru", "Ru", "Ru", "Ru", "Ru", "Te", "Ru", "Ru", "Ru", "Ru", "Ru", "Ru", "Ru", "Ru", "Ru", "Ru", "Ru", "Ru", "Ru", "Ru", "Ru", "Ru", "Ru", "Ru", "Ru", "Ru", "Ru", "Ru", "Ru", "Ru", "Ru", "Ru", "Ru", "Ru", "Ru", "Ru", "Ru", "Ru"], "cell": [[6.75925, 2.341473, 0.0], [1.35185, 7.024419, 0.0], [0.225308, 2.809767, 25.827049]], "positions": [[1.405763, 3.489863, 22.681239], [6.807868, 5.131481, 20.582408], [2.713516, 5.849097, 22.687428], [1.350147, 5.051197, 20.559781], [4.076926, 8.1881, 22.698395], [2.686591, 7.388799, 20.561754], [5.452623, 10.493354, 22.682969], [4.134948, 9.695612, 20.544715], [5.458381, 5.8594, 22.685339], [4.082974, 5.052172, 20.715004], [6.798018, 8.18568, 22.654551], [5.437419, 7.414527, 20.609544], [8.162436, 10.540462, 22.672897], [6.851186, 9.720606, 20.580325], [1.16756, 0.694756, 1.117163], [8.150918, 12.092601, 24.798625], [2.513542, 3.039321, 1.118241], [1.387026, 5.057861, 24.778794], [3.875163, 5.374107, 1.129073], [2.741367, 7.401811, 24.796003], [5.222881, 7.711688, 1.107402], [4.098061, 9.744831, 24.793462], [5.216116, 3.038924, 1.110055], [4.09397, 5.062758, 24.804086], [6.578425, 5.375739, 1.11163], [5.441631, 7.410794, 24.792505], [7.92815, 7.72444, 1.11217], [6.80794, 9.748579, 24.799995], [2.496158, 7.706995, 5.345868], [7.920455, 9.298223, 3.217046], [2.531377, 3.044984, 5.323675], [1.17012, 2.245241, 3.200682], [3.886571, 5.328913, 5.379745], [2.527066, 4.602214, 3.240753], [5.210509, 7.669581, 5.280934], [3.856203, 6.92951, 3.216163], [5.145914, 3.060657, 5.318604], [3.857173, 2.246726, 3.237191], [6.619893, 5.382179, 5.310532], [5.229408, 4.598759, 3.239306], [7.951981, 7.756453, 5.293683], [6.587571, 6.934402, 3.234315], [1.073119, 4.786547, 16.091927], [6.362241, 6.923422, 18.250842], [3.546135, 3.727124, 16.062123], [1.939764, 3.501472, 18.24302], [7.420257, 9.772038, 16.101548], [5.87298, 9.493672, 18.222659], [3.164028, 6.476098, 16.059851], [1.56466, 6.269531, 18.261093], [5.74998, 5.431728, 16.067514], [4.161828, 5.245344, 18.18804], [2.806316, 9.10872, 16.110396], [0.000851, 1.791617, 18.230888], [5.324754, 8.086489, 16.114075], [3.79499, 8.027676, 18.289529], [1.064257, 4.757003, 11.842688], [6.288571, 6.88368, 13.972028], [3.572591, 3.754969, 11.84506], [2.011397, 3.533128, 13.983985], [7.441439, 9.773858, 11.841935], [5.888994, 9.543317, 13.977811], [3.186921, 6.439361, 11.837097], [1.636466, 6.217467, 13.974602], [5.695711, 5.427706, 11.84345], [4.156671, 5.207467, 14.001034], [1.446382, 2.084999, 11.825186], [-0.087986, 1.848023, 13.976099], [5.312412, 8.108305, 11.847956], [3.776134, 7.895821, 13.984563], [1.043185, 4.696651, 7.657718], [6.266596, 6.878349, 9.718354], [3.600254, 3.767814, 7.602856], [2.044422, 3.526735, 9.732101], [7.518154, 9.773209, 7.621933], [4.549905, 2.550257, 9.729602], [3.16181, 6.464254, 7.619795], [1.646637, 6.194679, 9.713537], [5.667891, 5.440034, 7.646664], [4.140993, 5.204037, 9.765983], [1.424336, 2.074801, 7.592422], [-0.101029, 1.864067, 9.705629], [5.304284, 8.147715, 7.669463], [3.759909, 7.888721, 9.714943]]}}], "run_times": ["r²SCAN lattice constants in the DFT code (2 atoms): 54 s on 16 vCPUs (Intel Xeon).", "r²SCAN equation of state in the DFT code (2 atoms): 19 s on 16 vCPUs (AMD EPYC).", "vibrations with the learned potential PET-OMat (96 atoms): 56 s on 16 vCPUs (AMD EPYC).", "search for sites, and vibrations, with the learned potential PET-OMat, 4 runs (80 to 96 atoms): 95 to 165 s each on 16 vCPUs (AMD EPYC, Intel Xeon).", "r²SCAN relaxation, 12 runs (80 to 96 atoms): 39 to 1,752 s each on 16 vCPUs (AMD EPYC, Intel Xeon).", "search for the boundary's structure with the learned potential PET-OMat, 3 runs (80 to 88 atoms): 65 to 67 s each on 16 vCPUs (AMD EPYC)."]}